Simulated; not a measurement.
{"material": "Ge in Pd at 650 K", "family": "solutes at the grain boundaries of liners, plugs and other chip metals", "design": {"metal": "Pd", "solute": "Ge", "kelvin": 650}, "subject": "A solute's segregation to high-angle grain boundaries of a metal", "method": "The DFT code: r²SCAN with PAW at 420 eV and Gaussian smearing of 0.2 eV, extrapolated to none, with spin where the host is Co, and a starting spin on solutes that may keep one. One solute lies in a crystal of 96 to 128 atoms, or at one of three high-angle boundaries in a periodic bicrystal of 80 to 112. The learned potential PET-OMat (or PET-MAD, for Ti, and for O and F in Co, Mo and W) picks up to four sites at each, and DFT relaxes them. The boundaries' widths, the harmonic vibrations and the thermal expansion come from such a potential. White and Coghlan's isotherm combines the sites. Each energy is corrected, from DFT's stress, for the strain that the cell would release if the grain could swell or the boundary widen. The boundary's stiffness is the potential's.", "check_against_measurements": {"summary": "No usable free energy of one solute was found measured in any of these metals, so the checks are on others. On fourteen pairs in Cu, Ni, Al, Pt and Nb, the change between two solutes was 0.28 eV off, against 0.46 for predicting no change, and on ten in Fe it was 0.55 against 0.35, mostly since P and S were 1.1 and 0.7 eV too strong, with nearly every large change in the right direction. The measured values were about 0.6 of ours, so the error grows with the strength. Four pairs in hcp metals were checked, which is too few for a verdict. Ca and Y in Mg (−0.37 and −0.25 eV) were near the −0.32 and −0.27 that we derived from single boundaries' profiles (Mouhib 2024, whose own value from the peak is about −0.16, and Robson 2016). Co and Cr in Zr were too strong by 1.2 and 0.5 eV, against tracer diffusion's −0.07 and 0 (Corvalán Moya 2007), and the cause is unchecked. In an as-grown Ru film, which needn't be at equilibrium, one impurity that segregates in our calculation wasn't enriched at the boundaries (Wang and co-workers). Nothing checks the deepest site or the added volume, and the clean boundaries' energies, which the reports print, failed a check against hot metals, by threefold in W and Mo.", "properties": {"free energy of segregation to the boundaries": {"bar": "unchecked", "least_change_taken_as_resolved": "0.7 eV"}}, "failed": {"a clean boundary's energy": "an error in a change of 0.60 in the logarithm, against a bar of 0.30 and 0.50 for predicting no change"}}, "limits": "Three ordered boundaries stand for a polycrystal's. The sites fill independently, so solutes neither attract nor repel one another, beyond their own images 5 to 10 Å away. Whether the solute would dissolve or precipitate isn't tested. A site is set aside if the boundary rebuilds around it and stays so without the solute. In the small cell one grain can slide about 1 Å towards a solute. Such sites are kept, and their number is rough. A solute with no preference comes out near −0.05 eV, since the sites that are counted can make several monolayers. The boundaries in Ti, hcp Co and Au include twins or other boundaries of low energy, since some that are more general rebuild in the potential. r²SCAN in the DFT code gives hcp Co a fault of −75 mJ/m², against a measured 27 (Korner 1983), and magnetises Pd, which is held nonmagnetic here. The causes are unchecked. A solute with spin starts from one state in each cell, and no lower one is sought. In test cells of non-magnetic metals, of which only Cu's had a grain boundary, other starts lowered none by more than 0.13 eV, except Co in Au (0.7 eV). At the twist boundaries of Ti and hcp Co, the k-mesh lacks some of the cell's symmetry along its long axis, which the DFT code may warn of. The effect wasn't measured.", "values": [{"property": "volume that one dissolved atom adds", "value": -1.146, "unit": "Å³"}, {"property": "free energy of segregation to the boundaries", "value": -0.806, "unit": "eV"}, {"property": "segregation energy at the deepest site that was calculated", "value": -1.181, "unit": "eV"}], "free_energy_of_segregation_eV_by_kelvin": {"400": -0.876, "500": -0.844, "600": -0.817, "700": -0.799, "800": -0.79, "900": -0.788}, "report": "Pd is fcc here, with a = 3.908 Å and a bulk modulus of 184 GPa.\nIn the grain, Ge (in place of one Pd, 12 neighbours at 2.73 Å and the next at 3.92) changes the volume by -1.15 Å³, or -8% of one Pd atom's. The learned potential PET-OMat relaxed that cell, and r²SCAN relaxed it further.\nThe energy to move one Ge from the grain to each site, without vibrations, so that a negative one attracts it. The learned potential PET-OMat picked and first relaxed these sites, and r²SCAN in the DFT code relaxed them further wherever its forces asked for that. A site's number names a place in that clean boundary, and is the same for every solute in this metal. Its count can take in other sites that are nearly alike.\n  Σ5(210) tilt, clean 0.96 J/m² at 0 K:\n    -1.18 eV, counted as 5.9 sites/nm² (in place of one Pd, 0.4 Å from site 1, 9 neighbours at 2.39–2.60 Å and the next at 3.55)\n    -1.07 eV, counted as 5.9 sites/nm² (in place of one Pd, 0.4 Å from site 2, 9 neighbours at 2.36–2.69 Å and the next at 3.57)\n    -0.91 eV, counted as 5.9 sites/nm² (interstitial, 9 neighbours at 2.35–2.75 Å and the next at 3.27)\n  Σ9(221) tilt, clean 0.80 J/m² at 0 K:\n    -0.62 eV, counted as 8.7 sites/nm² (in place of one Pd, 0.1 Å from site 1, with like sites only 2.76 Å apart, 10 neighbours at 2.42–2.79 Å and the next at 3.81)\n    -0.52 eV, counted as 8.7 sites/nm² (interstitial, with like sites only 2.75 Å apart, 8 neighbours at 2.32–2.54 Å and the next at 3.43)\n    -0.35 eV, counted as 4.4 sites/nm² (in place of one Pd, 0.2 Å from site 2, with like sites only 2.76 Å apart, 10 neighbours at 2.42–2.92 Å and the next at 3.63)\n  Σ5(100) twist, clean 0.73 J/m² at 0 K:\n    -0.57 eV, counted as 21.0 sites/nm² (in place of one Pd, 0.4 Å from site 1, with like sites only 2.55 Å apart, 9 neighbours at 2.41–2.64 Å and the next at 3.42)\n    -0.40 eV, counted as 10.5 sites/nm² (interstitial, with the grains slid, 10 neighbours at 2.38–3.07 Å and the next at 4.09)\n    -0.07 eV, counted as 21.0 sites/nm² (in place of one Pd, 0.0 Å from site 3, with like sites only 2.72 Å apart, 12 neighbours at 2.61–2.89 Å and the next at 3.87)\nTo the three boundaries together, at 650 K and a quarter of a monolayer, the free energy of segregation is -0.81 eV. It would be -0.94 without the vibrations and thermal expansion, which are the learned potential's, on the structures that it relaxed.", "cells": [{"cell": "clean grain", "k_mesh": [6, 6, 6], "energy_eV": -754458.8097940629, "stress_GPa": [[-0.1881, 0.0, 0.0], [0.0, -0.1881, -0.0], [0.0, -0.0, -0.1881]], "total_site_moment_bohr_magnetons": 0.0, "start_made_by": "the ideal lattice", "start_angstrom": {"symbols": ["Pd", "Pd", "Pd", "Pd", "Pd", "Pd", "Pd", "Pd", "Pd", "Pd", "Pd", "Pd", "Pd", "Pd", "Pd", "Pd", "Pd", "Pd", "Pd", "Pd", "Pd", "Pd", "Pd", "Pd", "Pd", "Pd", "Pd", "Pd", "Pd", "Pd", "Pd", "Pd", "Pd", "Pd", "Pd", "Pd", "Pd", "Pd", "Pd", "Pd", "Pd", "Pd", "Pd", "Pd", "Pd", "Pd", "Pd", "Pd", "Pd", "Pd", "Pd", "Pd", "Pd", "Pd", "Pd", "Pd", "Pd", "Pd", "Pd", "Pd", "Pd", "Pd", "Pd", "Pd", "Pd", "Pd", "Pd", "Pd", "Pd", "Pd", "Pd", "Pd", "Pd", "Pd", "Pd", "Pd", "Pd", "Pd", "Pd", "Pd", "Pd", "Pd", "Pd", "Pd", "Pd", "Pd", "Pd", "Pd", "Pd", "Pd", "Pd", "Pd", "Pd", "Pd", "Pd", "Pd", "Pd", "Pd", "Pd", "Pd", "Pd", "Pd", "Pd", "Pd", "Pd", "Pd", "Pd", "Pd"], "cell": [[11.7243, 0.0, 0.0], [0.0, 11.7243, 0.0], [0.0, 0.0, 11.7243]], "positions": [[0.0, 0.0, 0.0], [0.0, 1.95405, 1.95405], [1.95405, 0.0, 1.95405], [1.95405, 1.95405, 0.0], [0.0, 0.0, 3.9081], [0.0, 1.95405, 5.86215], [1.95405, 0.0, 5.86215], [1.95405, 1.95405, 3.9081], [0.0, 0.0, 7.8162], [0.0, 1.95405, 9.77025], [1.95405, 0.0, 9.77025], [1.95405, 1.95405, 7.8162], [0.0, 3.9081, 0.0], [0.0, 5.86215, 1.95405], [1.95405, 3.9081, 1.95405], [1.95405, 5.86215, 0.0], [0.0, 3.9081, 3.9081], [0.0, 5.86215, 5.86215], [1.95405, 3.9081, 5.86215], [1.95405, 5.86215, 3.9081], [0.0, 3.9081, 7.8162], [0.0, 5.86215, 9.77025], [1.95405, 3.9081, 9.77025], [1.95405, 5.86215, 7.8162], [0.0, 7.8162, 0.0], [0.0, 9.77025, 1.95405], [1.95405, 7.8162, 1.95405], [1.95405, 9.77025, 0.0], [0.0, 7.8162, 3.9081], [0.0, 9.77025, 5.86215], [1.95405, 7.8162, 5.86215], [1.95405, 9.77025, 3.9081], [0.0, 7.8162, 7.8162], [0.0, 9.77025, 9.77025], [1.95405, 7.8162, 9.77025], [1.95405, 9.77025, 7.8162], [3.9081, 0.0, 0.0], [3.9081, 1.95405, 1.95405], [5.86215, 0.0, 1.95405], [5.86215, 1.95405, 0.0], [3.9081, 0.0, 3.9081], [3.9081, 1.95405, 5.86215], [5.86215, 0.0, 5.86215], [5.86215, 1.95405, 3.9081], [3.9081, 0.0, 7.8162], [3.9081, 1.95405, 9.77025], [5.86215, 0.0, 9.77025], [5.86215, 1.95405, 7.8162], [3.9081, 3.9081, 0.0], [3.9081, 5.86215, 1.95405], [5.86215, 3.9081, 1.95405], [5.86215, 5.86215, 0.0], [3.9081, 3.9081, 3.9081], [3.9081, 5.86215, 5.86215], [5.86215, 3.9081, 5.86215], [5.86215, 5.86215, 3.9081], [3.9081, 3.9081, 7.8162], [3.9081, 5.86215, 9.77025], [5.86215, 3.9081, 9.77025], [5.86215, 5.86215, 7.8162], [3.9081, 7.8162, 0.0], [3.9081, 9.77025, 1.95405], [5.86215, 7.8162, 1.95405], [5.86215, 9.77025, 0.0], [3.9081, 7.8162, 3.9081], [3.9081, 9.77025, 5.86215], [5.86215, 7.8162, 5.86215], [5.86215, 9.77025, 3.9081], [3.9081, 7.8162, 7.8162], [3.9081, 9.77025, 9.77025], [5.86215, 7.8162, 9.77025], [5.86215, 9.77025, 7.8162], [7.8162, 0.0, 0.0], [7.8162, 1.95405, 1.95405], [9.77025, 0.0, 1.95405], [9.77025, 1.95405, 0.0], [7.8162, 0.0, 3.9081], [7.8162, 1.95405, 5.86215], [9.77025, 0.0, 5.86215], [9.77025, 1.95405, 3.9081], [7.8162, 0.0, 7.8162], [7.8162, 1.95405, 9.77025], [9.77025, 0.0, 9.77025], [9.77025, 1.95405, 7.8162], [7.8162, 3.9081, 0.0], [7.8162, 5.86215, 1.95405], [9.77025, 3.9081, 1.95405], [9.77025, 5.86215, 0.0], [7.8162, 3.9081, 3.9081], [7.8162, 5.86215, 5.86215], [9.77025, 3.9081, 5.86215], [9.77025, 5.86215, 3.9081], [7.8162, 3.9081, 7.8162], [7.8162, 5.86215, 9.77025], [9.77025, 3.9081, 9.77025], [9.77025, 5.86215, 7.8162], [7.8162, 7.8162, 0.0], [7.8162, 9.77025, 1.95405], [9.77025, 7.8162, 1.95405], [9.77025, 9.77025, 0.0], [7.8162, 7.8162, 3.9081], [7.8162, 9.77025, 5.86215], [9.77025, 7.8162, 5.86215], [9.77025, 9.77025, 3.9081], [7.8162, 7.8162, 7.8162], [7.8162, 9.77025, 9.77025], [9.77025, 7.8162, 9.77025], [9.77025, 9.77025, 7.8162]]}, "relaxed_by_dft_angstrom": {"symbols": ["Pd", "Pd", "Pd", "Pd", "Pd", "Pd", "Pd", "Pd", "Pd", "Pd", "Pd", "Pd", "Pd", "Pd", "Pd", "Pd", "Pd", "Pd", "Pd", "Pd", "Pd", "Pd", "Pd", "Pd", "Pd", "Pd", "Pd", "Pd", "Pd", "Pd", "Pd", "Pd", "Pd", "Pd", "Pd", "Pd", "Pd", "Pd", "Pd", "Pd", "Pd", "Pd", "Pd", "Pd", "Pd", "Pd", "Pd", "Pd", "Pd", "Pd", "Pd", "Pd", "Pd", "Pd", "Pd", "Pd", "Pd", "Pd", "Pd", "Pd", "Pd", "Pd", "Pd", "Pd", "Pd", "Pd", "Pd", "Pd", "Pd", "Pd", "Pd", "Pd", "Pd", "Pd", "Pd", "Pd", "Pd", "Pd", "Pd", "Pd", "Pd", "Pd", "Pd", "Pd", "Pd", "Pd", "Pd", "Pd", "Pd", "Pd", "Pd", "Pd", "Pd", "Pd", "Pd", "Pd", "Pd", "Pd", "Pd", "Pd", "Pd", "Pd", "Pd", "Pd", "Pd", "Pd", "Pd", "Pd"], "cell": [[11.7243, 0.0, 0.0], [0.0, 11.7243, 0.0], [0.0, 0.0, 11.7243]], "positions": [[0.0, 0.0, 0.0], [0.0, 1.95405, 1.95405], [1.95405, 0.0, 1.95405], [1.95405, 1.95405, 0.0], [0.0, 0.0, 3.9081], [0.0, 1.95405, 5.86215], [1.95405, 0.0, 5.86215], [1.95405, 1.95405, 3.9081], [0.0, 0.0, 7.8162], [0.0, 1.95405, 9.77025], [1.95405, 0.0, 9.77025], [1.95405, 1.95405, 7.8162], [0.0, 3.9081, 0.0], [0.0, 5.86215, 1.95405], [1.95405, 3.9081, 1.95405], [1.95405, 5.86215, 0.0], [0.0, 3.9081, 3.9081], [0.0, 5.86215, 5.86215], [1.95405, 3.9081, 5.86215], [1.95405, 5.86215, 3.9081], [0.0, 3.9081, 7.8162], [0.0, 5.86215, 9.77025], [1.95405, 3.9081, 9.77025], [1.95405, 5.86215, 7.8162], [0.0, 7.8162, 0.0], [0.0, 9.77025, 1.95405], [1.95405, 7.8162, 1.95405], [1.95405, 9.77025, 0.0], [0.0, 7.8162, 3.9081], [0.0, 9.77025, 5.86215], [1.95405, 7.8162, 5.86215], [1.95405, 9.77025, 3.9081], [0.0, 7.8162, 7.8162], [0.0, 9.77025, 9.77025], [1.95405, 7.8162, 9.77025], [1.95405, 9.77025, 7.8162], [3.9081, 0.0, 0.0], [3.9081, 1.95405, 1.95405], [5.86215, 0.0, 1.95405], [5.86215, 1.95405, 0.0], [3.9081, 0.0, 3.9081], [3.9081, 1.95405, 5.86215], [5.86215, 0.0, 5.86215], [5.86215, 1.95405, 3.9081], [3.9081, 0.0, 7.8162], [3.9081, 1.95405, 9.77025], [5.86215, 0.0, 9.77025], [5.86215, 1.95405, 7.8162], [3.9081, 3.9081, 0.0], [3.9081, 5.86215, 1.95405], [5.86215, 3.9081, 1.95405], [5.86215, 5.86215, 0.0], [3.9081, 3.9081, 3.9081], [3.9081, 5.86215, 5.86215], [5.86215, 3.9081, 5.86215], [5.86215, 5.86215, 3.9081], [3.9081, 3.9081, 7.8162], [3.9081, 5.86215, 9.77025], [5.86215, 3.9081, 9.77025], [5.86215, 5.86215, 7.8162], [3.9081, 7.8162, 0.0], [3.9081, 9.77025, 1.95405], [5.86215, 7.8162, 1.95405], [5.86215, 9.77025, 0.0], [3.9081, 7.8162, 3.9081], [3.9081, 9.77025, 5.86215], [5.86215, 7.8162, 5.86215], [5.86215, 9.77025, 3.9081], [3.9081, 7.8162, 7.8162], [3.9081, 9.77025, 9.77025], [5.86215, 7.8162, 9.77025], [5.86215, 9.77025, 7.8162], [7.8162, 0.0, 0.0], [7.8162, 1.95405, 1.95405], [9.77025, 0.0, 1.95405], [9.77025, 1.95405, 0.0], [7.8162, 0.0, 3.9081], [7.8162, 1.95405, 5.86215], [9.77025, 0.0, 5.86215], [9.77025, 1.95405, 3.9081], [7.8162, 0.0, 7.8162], [7.8162, 1.95405, 9.77025], [9.77025, 0.0, 9.77025], [9.77025, 1.95405, 7.8162], [7.8162, 3.9081, 0.0], [7.8162, 5.86215, 1.95405], [9.77025, 3.9081, 1.95405], [9.77025, 5.86215, 0.0], [7.8162, 3.9081, 3.9081], [7.8162, 5.86215, 5.86215], [9.77025, 3.9081, 5.86215], [9.77025, 5.86215, 3.9081], [7.8162, 3.9081, 7.8162], [7.8162, 5.86215, 9.77025], [9.77025, 3.9081, 9.77025], [9.77025, 5.86215, 7.8162], [7.8162, 7.8162, 0.0], [7.8162, 9.77025, 1.95405], [9.77025, 7.8162, 1.95405], [9.77025, 9.77025, 0.0], [7.8162, 7.8162, 3.9081], [7.8162, 9.77025, 5.86215], [9.77025, 7.8162, 5.86215], [9.77025, 9.77025, 3.9081], [7.8162, 7.8162, 7.8162], [7.8162, 9.77025, 9.77025], [9.77025, 7.8162, 9.77025], [9.77025, 9.77025, 7.8162]]}}, {"cell": "grain with one Ge", "site": "in place of one Pd, 12 neighbours at 2.73 Å and the next at 3.92", "energy_from_the_grain_eV": 0.0, "k_mesh": [6, 6, 6], "energy_eV": -751777.6569227759, "stress_GPa": [[-0.0569, 0.0, -0.0], [0.0, -0.0569, -0.0], [-0.0, -0.0, -0.0569]], "total_site_moment_bohr_magnetons": 0.0, "start_made_by": "relaxation in the learned potential PET-OMat", "start_angstrom": {"symbols": ["Ge", "Pd", "Pd", "Pd", "Pd", "Pd", "Pd", "Pd", "Pd", "Pd", "Pd", "Pd", "Pd", "Pd", "Pd", "Pd", "Pd", "Pd", "Pd", "Pd", "Pd", "Pd", "Pd", "Pd", "Pd", "Pd", "Pd", "Pd", "Pd", "Pd", "Pd", "Pd", "Pd", "Pd", "Pd", "Pd", "Pd", "Pd", "Pd", "Pd", "Pd", "Pd", "Pd", "Pd", "Pd", "Pd", "Pd", "Pd", "Pd", "Pd", "Pd", "Pd", "Pd", "Pd", "Pd", "Pd", "Pd", "Pd", "Pd", "Pd", "Pd", "Pd", "Pd", "Pd", "Pd", "Pd", "Pd", "Pd", "Pd", "Pd", "Pd", "Pd", "Pd", "Pd", "Pd", "Pd", "Pd", "Pd", "Pd", "Pd", "Pd", "Pd", "Pd", "Pd", "Pd", "Pd", "Pd", "Pd", "Pd", "Pd", "Pd", "Pd", "Pd", "Pd", "Pd", "Pd", "Pd", "Pd", "Pd", "Pd", "Pd", "Pd", "Pd", "Pd", "Pd", "Pd", "Pd", "Pd"], "cell": [[11.7243, 0.0, 0.0], [0.0, 11.7243, 0.0], [0.0, 0.0, 11.7243]], "positions": [[0.001142, 0.002503, 0.005775], [0.001142, 1.936497, 1.939769], [1.935135, 0.002503, 1.939769], [1.935135, 1.936497, 0.005775], [0.001142, 0.002503, 3.925216], [0.001142, 1.960293, 5.867925], [1.958931, 0.002503, 5.867925], [1.951371, 1.952733, 3.909305], [0.001142, 0.002503, 7.810634], [0.001142, 1.936497, 9.796082], [1.935135, 0.002503, 9.796082], [1.951371, 1.952733, 7.826545], [0.001142, 3.921945, 0.005775], [0.001142, 5.864653, 1.963565], [1.951371, 3.906033, 1.956005], [1.958931, 5.864653, 0.005775], [0.001142, 3.907797, 3.911069], [0.001142, 5.864653, 5.867925], [1.954489, 3.90976, 5.867925], [1.954489, 5.864653, 3.913032], [0.001142, 3.907797, 7.824782], [0.001142, 5.864653, 9.772285], [1.951371, 3.906033, 9.779845], [1.954489, 5.864653, 7.822818], [0.001142, 7.807362, 0.005775], [0.001142, 9.79281, 1.939769], [1.951371, 7.823273, 1.956005], [1.935135, 9.79281, 0.005775], [0.001142, 7.82151, 3.911069], [0.001142, 9.769014, 5.867925], [1.954489, 7.819546, 5.867925], [1.951371, 9.776573, 3.909305], [0.001142, 7.82151, 7.824782], [0.001142, 9.79281, 9.796082], [1.951371, 7.823273, 9.779845], [1.951371, 9.776573, 7.826545], [3.920583, 0.002503, 0.005775], [3.904672, 1.952733, 1.956005], [5.863292, 0.002503, 1.963565], [5.863292, 1.960293, 0.005775], [3.906435, 0.002503, 3.911069], [3.908398, 1.955851, 5.867925], [5.863292, 0.002503, 5.867925], [5.863292, 1.955851, 3.913032], [3.906435, 0.002503, 7.824782], [3.904672, 1.952733, 9.779845], [5.863292, 0.002503, 9.772285], [5.863292, 1.955851, 7.822818], [3.906435, 3.907797, 0.005775], [3.908398, 5.864653, 1.959123], [5.863292, 3.90976, 1.959123], [5.863292, 5.864653, 0.005775], [3.906234, 3.907595, 3.910867], [3.90844, 5.864653, 5.867925], [5.863292, 3.909802, 5.867925], [5.863292, 5.864653, 3.913074], [3.906234, 3.907595, 7.824983], [3.908398, 5.864653, 9.776727], [5.863292, 3.90976, 9.776727], [5.863292, 5.864653, 7.822777], [3.906435, 7.82151, 0.005775], [3.904672, 9.776573, 1.956005], [5.863292, 7.819546, 1.959123], [5.863292, 9.769014, 0.005775], [3.906234, 7.821711, 3.910867], [3.908398, 9.773456, 5.867925], [5.863292, 7.819505, 5.867925], [5.863292, 9.773456, 3.913032], [3.906234, 7.821711, 7.824983], [3.904672, 9.776573, 9.779845], [5.863292, 7.819546, 9.776727], [5.863292, 9.773456, 7.822818], [7.806, 0.002503, 0.005775], [7.821911, 1.952733, 1.956005], [9.791448, 0.002503, 1.939769], [9.791448, 1.936497, 0.005775], [7.820148, 0.002503, 3.911069], [7.818185, 1.955851, 5.867925], [9.767652, 0.002503, 5.867925], [9.775212, 1.952733, 3.909305], [7.820148, 0.002503, 7.824782], [7.821911, 1.952733, 9.779845], [9.791448, 0.002503, 9.796082], [9.775212, 1.952733, 7.826545], [7.820148, 3.907797, 0.005775], [7.818185, 5.864653, 1.959123], [9.775212, 3.906033, 1.956005], [9.767652, 5.864653, 0.005775], [7.82035, 3.907595, 3.910867], [7.818143, 5.864653, 5.867925], [9.772094, 3.90976, 5.867925], [9.772094, 5.864653, 3.913032], [7.82035, 3.907595, 7.824983], [7.818185, 5.864653, 9.776727], [9.775212, 3.906033, 9.779845], [9.772094, 5.864653, 7.822818], [7.820148, 7.82151, 0.005775], [7.821911, 9.776573, 1.956005], [9.775212, 7.823273, 1.956005], [9.791448, 9.79281, 0.005775], [7.82035, 7.821711, 3.910867], [7.818185, 9.773456, 5.867925], [9.772094, 7.819546, 5.867925], [9.775212, 9.776573, 3.909305], [7.82035, 7.821711, 7.824983], [7.821911, 9.776573, 9.779845], [9.775212, 7.823273, 9.779845], [9.775212, 9.776573, 7.826545]]}, "relaxed_by_dft_angstrom": {"symbols": ["Ge", "Pd", "Pd", "Pd", "Pd", "Pd", "Pd", "Pd", "Pd", "Pd", "Pd", "Pd", "Pd", "Pd", "Pd", "Pd", "Pd", "Pd", "Pd", "Pd", "Pd", "Pd", "Pd", "Pd", "Pd", "Pd", "Pd", "Pd", "Pd", "Pd", "Pd", "Pd", "Pd", "Pd", "Pd", "Pd", "Pd", "Pd", "Pd", "Pd", "Pd", "Pd", "Pd", "Pd", "Pd", "Pd", "Pd", "Pd", "Pd", "Pd", "Pd", "Pd", "Pd", "Pd", "Pd", "Pd", "Pd", "Pd", "Pd", "Pd", "Pd", "Pd", "Pd", "Pd", "Pd", "Pd", "Pd", "Pd", "Pd", "Pd", "Pd", "Pd", "Pd", "Pd", "Pd", "Pd", "Pd", "Pd", "Pd", "Pd", "Pd", "Pd", "Pd", "Pd", "Pd", "Pd", "Pd", "Pd", "Pd", "Pd", "Pd", "Pd", "Pd", "Pd", "Pd", "Pd", "Pd", "Pd", "Pd", "Pd", "Pd", "Pd", "Pd", "Pd", "Pd", "Pd", "Pd", "Pd"], "cell": [[11.7243, 0.0, 0.0], [0.0, 11.7243, 0.0], [0.0, 0.0, 11.7243]], "positions": [[0.001142, 0.002503, 0.005775], [0.001142, 1.93235, 1.935622], [1.930988, 0.002503, 1.935622], [1.930988, 1.93235, 0.005775], [0.001142, 0.002503, 3.928836], [0.001142, 1.960639, 5.867925], [1.959278, 0.002503, 5.867925], [1.950773, 1.952135, 3.908084], [0.001142, 0.002503, 7.807015], [0.001142, 1.93235, 9.800228], [1.930988, 0.002503, 9.800228], [1.950773, 1.952135, 7.827766], [0.001142, 3.925564, 0.005775], [0.001142, 5.864653, 1.963911], [1.950773, 3.904813, 1.955407], [1.959278, 5.864653, 0.005775], [0.001142, 3.906448, 3.90972], [0.001142, 5.864653, 5.867925], [1.954025, 3.909431, 5.867925], [1.954025, 5.864653, 3.912702], [0.001142, 3.906448, 7.82613], [0.001142, 5.864653, 9.771939], [1.950773, 3.904813, 9.780443], [1.954025, 5.864653, 7.823148], [0.001142, 7.803743, 0.005775], [0.001142, 9.796956, 1.935622], [1.950773, 7.824494, 1.955407], [1.930988, 9.796956, 0.005775], [0.001142, 7.822858, 3.90972], [0.001142, 9.768667, 5.867925], [1.954025, 7.819876, 5.867925], [1.950773, 9.777171, 3.908084], [0.001142, 7.822858, 7.82613], [0.001142, 9.796956, 9.800228], [1.950773, 7.824494, 9.780443], [1.950773, 9.777171, 7.827766], [3.924202, 0.002503, 0.005775], [3.903451, 1.952135, 1.955407], [5.863292, 0.002503, 1.963911], [5.863292, 1.960639, 0.005775], [3.905087, 0.002503, 3.90972], [3.908069, 1.955386, 5.867925], [5.863292, 0.002503, 5.867925], [5.863292, 1.955386, 3.912702], [3.905087, 0.002503, 7.82613], [3.903451, 1.952135, 9.780443], [5.863292, 0.002503, 9.771939], [5.863292, 1.955386, 7.823148], [3.905087, 3.906448, 0.005775], [3.908069, 5.864653, 1.958658], [5.863292, 3.909431, 1.958658], [5.863292, 5.864653, 0.005775], [3.905366, 3.906727, 3.909999], [3.908476, 5.864653, 5.867925], [5.863292, 3.909838, 5.867925], [5.863292, 5.864653, 3.91311], [3.905366, 3.906727, 7.825851], [3.908069, 5.864653, 9.777192], [5.863292, 3.909431, 9.777192], [5.863292, 5.864653, 7.822741], [3.905087, 7.822858, 0.005775], [3.903451, 9.777171, 1.955407], [5.863292, 7.819876, 1.958658], [5.863292, 9.768667, 0.005775], [3.905366, 7.822579, 3.909999], [3.908069, 9.77392, 5.867925], [5.863292, 7.819469, 5.867925], [5.863292, 9.77392, 3.912702], [3.905366, 7.822579, 7.825851], [3.903451, 9.777171, 9.780443], [5.863292, 7.819876, 9.777192], [5.863292, 9.77392, 7.823148], [7.802381, 0.002503, 0.005775], [7.823132, 1.952135, 1.955407], [9.795595, 0.002503, 1.935622], [9.795595, 1.93235, 0.005775], [7.821497, 0.002503, 3.90972], [7.818514, 1.955386, 5.867925], [9.767306, 0.002503, 5.867925], [9.77581, 1.952135, 3.908084], [7.821497, 0.002503, 7.82613], [7.823132, 1.952135, 9.780443], [9.795595, 0.002503, 9.800228], [9.77581, 1.952135, 7.827766], [7.821497, 3.906448, 0.005775], [7.818514, 5.864653, 1.958658], [9.77581, 3.904813, 1.955407], [9.767306, 5.864653, 0.005775], [7.821218, 3.906727, 3.909999], [7.818107, 5.864653, 5.867925], [9.772558, 3.909431, 5.867925], [9.772558, 5.864653, 3.912702], [7.821218, 3.906727, 7.825851], [7.818514, 5.864653, 9.777192], [9.77581, 3.904813, 9.780443], [9.772558, 5.864653, 7.823148], [7.821497, 7.822858, 0.005775], [7.823132, 9.777171, 1.955407], [9.77581, 7.824494, 1.955407], [9.795595, 9.796956, 0.005775], [7.821218, 7.822579, 3.909999], [7.818514, 9.77392, 5.867925], [9.772558, 7.819876, 5.867925], [9.77581, 9.777171, 3.908084], [7.821218, 7.822579, 7.825851], [7.823132, 9.777171, 9.780443], [9.77581, 7.824494, 9.780443], [9.77581, 9.777171, 7.827766]]}}, {"cell": "clean Σ5(210) tilt boundary", "k_mesh": [4, 4, 2], "energy_eV": -614736.0621304845, "stress_GPa": [[2.4553, -0.009, 0.0613], [-0.009, 2.2455, 0.0176], [0.0613, 0.0176, -0.5007]], "total_site_moment_bohr_magnetons": 0.0, "start_made_by": "relaxation in the learned potential PET-OMat", "start_angstrom": {"symbols": ["Pd", "Pd", "Pd", "Pd", "Pd", "Pd", "Pd", "Pd", "Pd", "Pd", "Pd", "Pd", "Pd", "Pd", "Pd", "Pd", "Pd", "Pd", "Pd", "Pd", "Pd", "Pd", "Pd", "Pd", "Pd", "Pd", "Pd", "Pd", "Pd", "Pd", "Pd", "Pd", "Pd", "Pd", "Pd", "Pd", "Pd", "Pd", "Pd", "Pd", "Pd", "Pd", "Pd", "Pd", "Pd", "Pd", "Pd", "Pd", "Pd", "Pd", "Pd", "Pd", "Pd", "Pd", "Pd", "Pd", "Pd", "Pd", "Pd", "Pd", "Pd", "Pd", "Pd", "Pd", "Pd", "Pd", "Pd", "Pd", "Pd", "Pd", "Pd", "Pd", "Pd", "Pd", "Pd", "Pd", "Pd", "Pd", "Pd", "Pd", "Pd", "Pd", "Pd", "Pd", "Pd", "Pd", "Pd", "Pd"], "cell": [[7.8162, 0.0, 0.0], [0.0, 8.738777, 0.0], [-1.921483, 1.092347, 19.982565]], "positions": [[0.003328, 1.117722, 15.437052], [1.962753, 2.862383, 16.657819], [0.008077, 4.580934, 17.268816], [0.009167, 1.916829, 18.228467], [1.964155, 3.718393, 19.146506], [5.872721, 1.090583, 19.993841], [1.932519, 1.739813, 0.858611], [3.887507, 3.541377, 1.77665], [3.888597, 0.877273, 2.736301], [1.933921, 2.595823, 3.347298], [1.939297, 8.709873, 4.568064], [1.952086, 2.765202, 14.203869], [3.906492, 4.481781, 13.620165], [-0.002989, 1.815455, 12.638717], [1.949822, 3.610019, 11.7161], [1.949211, 0.979267, 10.899016], [-0.005713, 2.729103, 10.002558], [1.947464, 4.47894, 9.1061], [1.946852, 1.848188, 8.289016], [3.899663, 3.642751, 7.3664], [-0.009818, 0.976425, 6.384951], [1.944588, 2.693004, 5.801248], [1.957378, 5.48711, 15.437052], [3.916803, 7.231772, 16.657819], [1.962127, 8.950322, 17.268816], [1.963217, 6.286218, 18.228467], [3.918205, 8.087782, 19.146506], [0.010571, 5.459971, 19.993841], [3.886569, 6.109202, 0.858611], [5.841557, 7.910766, 1.77665], [5.842647, 5.246661, 2.736301], [3.887971, 6.965212, 3.347298], [3.893347, 4.340485, 4.568064], [3.906136, 7.134591, 14.203869], [5.860542, 8.85117, 13.620165], [1.951061, 6.184844, 12.638717], [3.903872, 7.979407, 11.7161], [3.903261, 5.348656, 10.899016], [1.948337, 7.098492, 10.002558], [3.901514, 8.848328, 9.1061], [3.900902, 6.217576, 8.289016], [5.853713, 8.01214, 7.3664], [1.944232, 5.345814, 6.384951], [3.898638, 7.062393, 5.801248], [3.911428, 1.117722, 15.437052], [5.870853, 2.862383, 16.657819], [3.916177, 4.580934, 17.268816], [3.917267, 1.916829, 18.228467], [5.872255, 3.718393, 19.146506], [1.964621, 1.090583, 19.993841], [5.840619, 1.739813, 0.858611], [-0.020593, 3.541377, 1.77665], [-0.019503, 0.877273, 2.736301], [5.842021, 2.595823, 3.347298], [5.847397, 8.709873, 4.568064], [5.860186, 2.765202, 14.203869], [-0.001608, 4.481781, 13.620165], [3.905111, 1.815455, 12.638717], [5.857922, 3.610019, 11.7161], [5.857311, 0.979267, 10.899016], [3.902387, 2.729103, 10.002558], [5.855564, 4.47894, 9.1061], [5.854952, 1.848188, 8.289016], [-0.008437, 3.642751, 7.3664], [3.898282, 0.976425, 6.384951], [5.852688, 2.693004, 5.801248], [5.865478, 5.48711, 15.437052], [0.008703, 7.231772, 16.657819], [5.870227, 8.950322, 17.268816], [5.871317, 6.286218, 18.228467], [0.010105, 8.087782, 19.146506], [3.918671, 5.459971, 19.993841], [-0.021531, 6.109202, 0.858611], [1.933457, 7.910766, 1.77665], [1.934547, 5.246661, 2.736301], [-0.020129, 6.965212, 3.347298], [-0.014753, 4.340485, 4.568064], [-0.001964, 7.134591, 14.203869], [1.952442, 8.85117, 13.620165], [5.859161, 6.184844, 12.638717], [-0.004228, 7.979407, 11.7161], [-0.004839, 5.348656, 10.899016], [5.856437, 7.098492, 10.002558], [-0.006586, 8.848328, 9.1061], [-0.007198, 6.217576, 8.289016], [1.945613, 8.01214, 7.3664], [5.852332, 5.345814, 6.384951], [-0.009462, 7.062393, 5.801248]]}, "relaxed_by_dft_angstrom": {"symbols": ["Pd", "Pd", "Pd", "Pd", "Pd", "Pd", "Pd", "Pd", "Pd", "Pd", "Pd", "Pd", "Pd", "Pd", "Pd", "Pd", "Pd", "Pd", "Pd", "Pd", "Pd", "Pd", "Pd", "Pd", "Pd", "Pd", "Pd", "Pd", "Pd", "Pd", "Pd", "Pd", "Pd", "Pd", "Pd", "Pd", "Pd", "Pd", "Pd", "Pd", "Pd", "Pd", "Pd", "Pd", "Pd", "Pd", "Pd", "Pd", "Pd", "Pd", "Pd", "Pd", "Pd", "Pd", "Pd", "Pd", "Pd", "Pd", "Pd", "Pd", "Pd", "Pd", "Pd", "Pd", "Pd", "Pd", "Pd", "Pd", "Pd", "Pd", "Pd", "Pd", "Pd", "Pd", "Pd", "Pd", "Pd", "Pd", "Pd", "Pd", "Pd", "Pd", "Pd", "Pd", "Pd", "Pd", "Pd", "Pd"], "cell": [[7.8162, 0.0, 0.0], [0.0, 8.738777, 0.0], [-1.921483, 1.092347, 19.982565]], "positions": [[0.003328, 1.117722, 15.437052], [1.962753, 2.862383, 16.657819], [0.008077, 4.580934, 17.268816], [0.009167, 1.916829, 18.228467], [1.964155, 3.718393, 19.146506], [5.872721, 1.090583, 19.993841], [1.932519, 1.739813, 0.858611], [3.887507, 3.541377, 1.77665], [3.888597, 0.877273, 2.736301], [1.933921, 2.595823, 3.347298], [1.939297, 8.709873, 4.568064], [1.952086, 2.765202, 14.203869], [3.906492, 4.481781, 13.620165], [-0.002989, 1.815455, 12.638717], [1.949822, 3.610019, 11.7161], [1.949211, 0.979267, 10.899016], [-0.005713, 2.729103, 10.002558], [1.947464, 4.47894, 9.1061], [1.946852, 1.848188, 8.289016], [3.899663, 3.642751, 7.3664], [-0.009818, 0.976425, 6.384951], [1.944588, 2.693004, 5.801248], [1.957378, 5.48711, 15.437052], [3.916803, 7.231772, 16.657819], [1.962127, 8.950322, 17.268816], [1.963217, 6.286218, 18.228467], [3.918205, 8.087782, 19.146506], [0.010571, 5.459971, 19.993841], [3.886569, 6.109202, 0.858611], [5.841557, 7.910766, 1.77665], [5.842647, 5.246661, 2.736301], [3.887971, 6.965212, 3.347298], [3.893347, 4.340485, 4.568064], [3.906136, 7.134591, 14.203869], [5.860542, 8.85117, 13.620165], [1.951061, 6.184844, 12.638717], [3.903872, 7.979407, 11.7161], [3.903261, 5.348656, 10.899016], [1.948337, 7.098492, 10.002558], [3.901514, 8.848328, 9.1061], [3.900902, 6.217576, 8.289016], [5.853713, 8.01214, 7.3664], [1.944232, 5.345814, 6.384951], [3.898638, 7.062393, 5.801248], [3.911428, 1.117722, 15.437052], [5.870853, 2.862383, 16.657819], [3.916177, 4.580934, 17.268816], [3.917267, 1.916829, 18.228467], [5.872255, 3.718393, 19.146506], [1.964621, 1.090583, 19.993841], [5.840619, 1.739813, 0.858611], [-0.020593, 3.541377, 1.77665], [-0.019503, 0.877273, 2.736301], [5.842021, 2.595823, 3.347298], [5.847397, 8.709873, 4.568064], [5.860186, 2.765202, 14.203869], [-0.001608, 4.481781, 13.620165], [3.905111, 1.815455, 12.638717], [5.857922, 3.610019, 11.7161], [5.857311, 0.979267, 10.899016], [3.902387, 2.729103, 10.002558], [5.855564, 4.47894, 9.1061], [5.854952, 1.848188, 8.289016], [-0.008437, 3.642751, 7.3664], [3.898282, 0.976425, 6.384951], [5.852688, 2.693004, 5.801248], [5.865478, 5.48711, 15.437052], [0.008703, 7.231772, 16.657819], [5.870227, 8.950322, 17.268816], [5.871317, 6.286218, 18.228467], [0.010105, 8.087782, 19.146506], [3.918671, 5.459971, 19.993841], [-0.021531, 6.109202, 0.858611], [1.933457, 7.910766, 1.77665], [1.934547, 5.246661, 2.736301], [-0.020129, 6.965212, 3.347298], [-0.014753, 4.340485, 4.568064], [-0.001964, 7.134591, 14.203869], [1.952442, 8.85117, 13.620165], [5.859161, 6.184844, 12.638717], [-0.004228, 7.979407, 11.7161], [-0.004839, 5.348656, 10.899016], [5.856437, 7.098492, 10.002558], [-0.006586, 8.848328, 9.1061], [-0.007198, 6.217576, 8.289016], [1.945613, 8.01214, 7.3664], [5.852332, 5.345814, 6.384951], [-0.009462, 7.062393, 5.801248]]}}, {"cell": "Σ5(210) tilt boundary with one Ge", "site": "in place of one Pd, 0.4 Å from site 1, 9 neighbours at 2.39–2.60 Å and the next at 3.55", "energy_from_the_grain_eV": -1.181, "k_mesh": [4, 4, 2], "energy_eV": -612056.0592011978, "stress_GPa": [[2.5108, 0.0058, 0.0609], [0.0058, 2.3904, -0.2834], [0.0609, -0.2834, 0.6934]], "total_site_moment_bohr_magnetons": 0.0, "start_made_by": "relaxation in the learned potential PET-OMat", "start_angstrom": {"symbols": ["Pd", "Pd", "Pd", "Pd", "Pd", "Pd", "Pd", "Pd", "Pd", "Pd", "Pd", "Pd", "Pd", "Pd", "Pd", "Pd", "Pd", "Pd", "Pd", "Pd", "Pd", "Pd", "Pd", "Pd", "Pd", "Pd", "Pd", "Pd", "Pd", "Pd", "Pd", "Pd", "Pd", "Pd", "Pd", "Pd", "Pd", "Pd", "Pd", "Pd", "Pd", "Pd", "Pd", "Ge", "Pd", "Pd", "Pd", "Pd", "Pd", "Pd", "Pd", "Pd", "Pd", "Pd", "Pd", "Pd", "Pd", "Pd", "Pd", "Pd", "Pd", "Pd", "Pd", "Pd", "Pd", "Pd", "Pd", "Pd", "Pd", "Pd", "Pd", "Pd", "Pd", "Pd", "Pd", "Pd", "Pd", "Pd", "Pd", "Pd", "Pd", "Pd", "Pd", "Pd", "Pd", "Pd", "Pd", "Pd"], "cell": [[7.8162, 0.0, 0.0], [0.0, 8.738777, 0.0], [-1.921483, 1.092347, 19.982565]], "positions": [[0.001836, 1.128734, 15.434101], [1.961933, 2.684627, 16.65901], [0.008896, 4.398037, 17.274574], [0.011259, 1.711992, 18.240372], [1.965814, 3.507413, 19.155592], [5.875121, 0.862074, 20.01408], [1.938876, 1.500798, 0.878296], [3.889508, 3.266649, 1.774732], [3.890444, 0.624133, 2.769495], [1.912377, 2.319981, 3.399467], [1.919843, 8.562867, 4.592756], [1.949157, 2.951068, 14.207371], [3.906217, 4.668927, 13.60724], [-0.004044, 2.015651, 12.632628], [1.952422, 3.812336, 11.701247], [1.953038, 1.183409, 10.905641], [-0.006969, 2.953861, 9.978059], [1.963195, 4.695815, 9.040846], [1.928376, 2.033904, 8.292247], [3.89835, 3.801834, 7.325789], [-0.01238, 1.086334, 6.354801], [1.86129, 2.880612, 5.833634], [1.957181, 5.495899, 15.456297], [3.918685, 7.052458, 16.70048], [1.963242, 8.76553, 17.26044], [1.963547, 6.09621, 18.276036], [3.909027, 7.883067, 19.202018], [0.016475, 5.249531, 20.028497], [3.888906, 5.892502, 0.97253], [5.799219, 7.658029, 1.851961], [5.8318, 5.003669, 2.768258], [3.889543, 6.682194, 3.662568], [3.89215, 3.970624, 4.459554], [3.904433, 7.309563, 14.247861], [5.860035, 9.034765, 13.609971], [1.955285, 6.373854, 12.656811], [3.902682, 8.170133, 11.745689], [3.90289, 5.548129, 10.876892], [1.972647, 7.297585, 10.016634], [3.900224, 9.057532, 9.107796], [3.899374, 6.403284, 8.194004], [5.84478, 8.17939, 7.374194], [2.193272, 5.619974, 5.979151], [3.89454, 7.487101, 5.917066], [3.913584, 1.130373, 15.435263], [5.870759, 2.686785, 16.665321], [3.916543, 4.397162, 17.274372], [3.916588, 1.712343, 18.240951], [5.874095, 3.507049, 19.167206], [1.966479, 0.871554, 20.016359], [5.838499, 1.500792, 0.878517], [-0.019011, 3.297615, 1.796954], [-0.017821, 0.628312, 2.700865], [5.867963, 2.318879, 3.400284], [5.866237, 8.56046, 4.593298], [5.86019, 2.948504, 14.210976], [-0.002984, 4.669892, 13.600454], [3.904267, 2.017457, 12.638707], [5.853853, 3.811852, 11.703176], [5.851982, 1.183106, 10.90573], [3.901871, 2.93866, 9.981702], [5.837458, 4.69588, 9.041001], [5.87094, 2.033632, 8.29209], [-0.010094, 3.967778, 7.327617], [3.897031, 1.185381, 6.268995], [5.929883, 2.882667, 5.833605], [5.866881, 5.494318, 15.455091], [0.006695, 7.054396, 16.696187], [5.870724, 8.766766, 17.270997], [5.872935, 6.095301, 18.277024], [0.023268, 7.882663, 19.200822], [3.91676, 5.249714, 20.028234], [-0.019507, 5.895135, 0.922895], [1.979664, 7.658034, 1.851144], [1.949324, 5.003787, 2.76675], [-0.016837, 6.765113, 3.418801], [-0.013591, 4.285711, 4.532704], [-0.002759, 7.30746, 14.240142], [1.951488, 9.036094, 13.612326], [5.853293, 6.374648, 12.656892], [-0.004201, 8.166032, 11.738063], [-0.006033, 5.548848, 10.897046], [5.8306, 7.297803, 10.016564], [-0.007722, 9.051071, 9.136529], [-0.007548, 6.4341, 8.347306], [1.950845, 8.180181, 7.37426], [5.596776, 5.622969, 5.969951], [-0.0116, 7.094513, 5.879598]]}, "relaxed_by_dft_angstrom": {"symbols": ["Pd", "Pd", "Pd", "Pd", "Pd", "Pd", "Pd", "Pd", "Pd", "Pd", "Pd", "Pd", "Pd", "Pd", "Pd", "Pd", "Pd", "Pd", "Pd", "Pd", "Pd", "Pd", "Pd", "Pd", "Pd", "Pd", "Pd", "Pd", "Pd", "Pd", "Pd", "Pd", "Pd", "Pd", "Pd", "Pd", "Pd", "Pd", "Pd", "Pd", "Pd", "Pd", "Pd", "Ge", "Pd", "Pd", "Pd", "Pd", "Pd", "Pd", "Pd", "Pd", "Pd", "Pd", "Pd", "Pd", "Pd", "Pd", "Pd", "Pd", "Pd", "Pd", "Pd", "Pd", "Pd", "Pd", "Pd", "Pd", "Pd", "Pd", "Pd", "Pd", "Pd", "Pd", "Pd", "Pd", "Pd", "Pd", "Pd", "Pd", "Pd", "Pd", "Pd", "Pd", "Pd", "Pd", "Pd", "Pd"], "cell": [[7.8162, 0.0, 0.0], [0.0, 8.738777, 0.0], [-1.921483, 1.092347, 19.982565]], "positions": [[0.00081, 1.136231, 15.431491], [1.962382, 2.675854, 16.659912], [0.008, 4.389766, 17.265662], [0.01336, 1.703675, 18.239437], [1.96515, 3.504927, 19.154161], [5.874246, 0.856433, 20.010437], [1.938004, 1.501605, 0.87302], [3.889343, 3.267482, 1.780057], [3.890131, 0.628275, 2.75912], [1.906781, 2.312496, 3.398966], [1.928865, 8.557273, 4.593583], [1.947777, 2.963221, 14.203605], [3.906063, 4.674414, 13.61608], [-0.005002, 2.0155, 12.634306], [1.95321, 3.815468, 11.695625], [1.955228, 1.180167, 10.916593], [-0.007061, 2.957621, 9.981958], [1.963416, 4.706876, 9.03087], [1.930054, 2.036799, 8.302735], [3.899279, 3.801703, 7.330636], [-0.011208, 1.083049, 6.352216], [1.859142, 2.881722, 5.837137], [1.95387, 5.501107, 15.454239], [3.918312, 7.040255, 16.705504], [1.9635, 8.755662, 17.248199], [1.962437, 6.088452, 18.278905], [3.905492, 7.876985, 19.203801], [0.017438, 5.245784, 20.031739], [3.888443, 5.891439, 0.976799], [5.796551, 7.659318, 1.850648], [5.833874, 5.006567, 2.779362], [3.890475, 6.68315, 3.673298], [3.893129, 3.948751, 4.448551], [3.904328, 7.318539, 14.248265], [5.858998, 9.040222, 13.623615], [1.957406, 6.377532, 12.658209], [3.902526, 8.171491, 11.746646], [3.902452, 5.548096, 10.876307], [1.975221, 7.30143, 10.013553], [3.90096, 9.063077, 9.110611], [3.90031, 6.412478, 8.185401], [5.847042, 8.179528, 7.370549], [2.213823, 5.625785, 5.957107], [3.895928, 7.496366, 5.92185], [3.913456, 1.13853, 15.433512], [5.871261, 2.674792, 16.668021], [3.917466, 4.388574, 17.264377], [3.914024, 1.704659, 18.240454], [5.873378, 3.501096, 19.166411], [1.965477, 0.868084, 20.013154], [5.837905, 1.501452, 0.873246], [-0.019142, 3.303034, 1.797506], [-0.018086, 0.626292, 2.689198], [5.872793, 2.311076, 3.399156], [5.858354, 8.554907, 4.593909], [5.860576, 2.960517, 14.208601], [-0.003746, 4.675825, 13.601621], [3.904406, 2.020989, 12.642922], [5.852047, 3.814939, 11.697414], [5.849369, 1.179651, 10.915957], [3.901972, 2.941742, 9.98072], [5.837884, 4.707362, 9.0308], [5.871107, 2.036921, 8.301721], [-0.009788, 3.962539, 7.332829], [3.898071, 1.184034, 6.279999], [5.935299, 2.883326, 5.836022], [5.868713, 5.498391, 15.454762], [0.007368, 7.044373, 16.69851], [5.869979, 8.755221, 17.26639], [5.873378, 6.086531, 18.283124], [0.02509, 7.876627, 19.202058], [3.914367, 5.245738, 20.030636], [-0.019987, 5.89669, 0.924239], [1.982033, 7.659491, 1.850628], [1.947687, 5.007413, 2.778521], [-0.018014, 6.768286, 3.41414], [-0.01252, 4.287537, 4.538478], [-0.003411, 7.316586, 14.235938], [1.952237, 9.04186, 13.626102], [5.850427, 6.37791, 12.658004], [-0.004842, 8.162665, 11.737366], [-0.006083, 5.54876, 10.895567], [5.827927, 7.30133, 10.013303], [-0.007245, 9.058465, 9.143355], [-0.007159, 6.440035, 8.351496], [1.950385, 8.180524, 7.370283], [5.578169, 5.627909, 5.947205], [-0.010802, 7.087614, 5.881035]]}}, {"cell": "Σ5(210) tilt boundary with one Ge", "site": "in place of one Pd, 0.4 Å from site 2, 9 neighbours at 2.36–2.69 Å and the next at 3.57", "energy_from_the_grain_eV": -1.068, "k_mesh": [4, 4, 2], "energy_eV": -612055.9547812246, "stress_GPa": [[2.5568, -0.0073, 0.0627], [-0.0073, 2.3495, 0.4523], [0.0627, 0.4523, 0.5097]], "total_site_moment_bohr_magnetons": 0.0, "start_made_by": "relaxation in the learned potential PET-OMat", "start_angstrom": {"symbols": ["Pd", "Pd", "Pd", "Pd", "Pd", "Pd", "Pd", "Pd", "Pd", "Pd", "Pd", "Pd", "Pd", "Pd", "Pd", "Pd", "Pd", "Pd", "Pd", "Pd", "Pd", "Pd", "Pd", "Pd", "Pd", "Pd", "Pd", "Pd", "Pd", "Pd", "Pd", "Pd", "Pd", "Pd", "Pd", "Pd", "Pd", "Pd", "Pd", "Pd", "Pd", "Pd", "Pd", "Pd", "Pd", "Pd", "Pd", "Pd", "Pd", "Pd", "Pd", "Pd", "Pd", "Pd", "Pd", "Pd", "Pd", "Pd", "Pd", "Pd", "Pd", "Pd", "Pd", "Pd", "Pd", "Pd", "Pd", "Ge", "Pd", "Pd", "Pd", "Pd", "Pd", "Pd", "Pd", "Pd", "Pd", "Pd", "Pd", "Pd", "Pd", "Pd", "Pd", "Pd", "Pd", "Pd", "Pd", "Pd"], "cell": [[7.8162, 0.0, 0.0], [0.0, 8.738777, 0.0], [-1.921483, 1.092347, 19.982565]], "positions": [[0.003071, 1.357289, 15.360502], [2.010824, 2.646862, 16.684762], [0.006468, 4.367839, 17.187295], [0.008316, 1.733841, 18.215002], [1.973344, 3.516262, 19.159424], [5.882313, 0.866245, 19.940691], [1.932827, 1.526162, 0.861784], [3.881634, 3.333998, 1.792713], [3.889046, 0.676867, 2.705986], [1.934173, 2.403309, 3.368069], [1.940253, 8.651283, 4.561955], [1.970105, 3.011877, 14.23301], [3.906075, 4.711284, 13.582451], [-0.002814, 2.05609, 12.639438], [1.948557, 3.820109, 11.724461], [1.943059, 1.161546, 10.923407], [-0.005352, 2.910736, 10.006727], [1.948057, 4.648066, 9.104261], [1.947665, 1.995541, 8.304615], [3.900444, 3.78534, 7.370459], [-0.009517, 1.098649, 6.374787], [1.943441, 2.806726, 5.806334], [1.964656, 5.552784, 15.46039], [3.915327, 7.085912, 16.688861], [1.791532, 8.662394, 17.02337], [1.954746, 6.087473, 18.234008], [3.919253, 7.865867, 19.15465], [0.010922, 5.23878, 20.002319], [3.873817, 5.905117, 0.875009], [5.841638, 7.702083, 1.762697], [5.842735, 5.055311, 2.732554], [3.889514, 6.789614, 3.373995], [3.894148, 4.280757, 4.561838], [3.906493, 7.334947, 14.241238], [5.870603, 9.071983, 13.634745], [1.910438, 6.411633, 12.703623], [3.904327, 8.169424, 11.754057], [3.903734, 5.548974, 10.91496], [1.937244, 7.274938, 10.042178], [3.902148, 9.007262, 9.1307], [3.90145, 6.371398, 8.308427], [5.854757, 8.149821, 7.385554], [1.943726, 5.470729, 6.356624], [3.897191, 7.183526, 5.813969], [3.911485, 1.120945, 15.427524], [5.818483, 2.644358, 16.685762], [3.915703, 4.403059, 17.263768], [3.915999, 1.62791, 18.212537], [5.863583, 3.517233, 19.159281], [1.95556, 0.865733, 19.940113], [5.841345, 1.523195, 0.854611], [-0.014303, 3.334028, 1.79289], [-0.019305, 0.676648, 2.707293], [5.842142, 2.406164, 3.361077], [5.846228, 8.651788, 4.557893], [5.841985, 3.0118, 14.234217], [-0.001684, 4.714092, 13.63375], [3.905632, 2.031323, 12.652333], [5.860047, 3.819842, 11.725136], [5.864631, 1.161498, 10.923161], [3.903148, 2.909028, 10.014301], [5.855722, 4.648145, 9.104857], [5.854781, 1.995588, 8.303361], [-0.009711, 3.783869, 7.367844], [3.89746, 1.098145, 6.375556], [5.850631, 2.803096, 5.802461], [5.857115, 5.550859, 15.460008], [0.00852, 6.837979, 16.799185], [6.04013, 8.660744, 17.022107], [5.879327, 6.08825, 18.233239], [0.009974, 7.877435, 19.092539], [3.918904, 5.251637, 20.020027], [-0.007576, 5.904473, 0.87417], [1.933865, 7.702375, 1.764905], [1.935269, 5.056807, 2.740086], [-0.021051, 6.788967, 3.371497], [-0.015643, 4.280625, 4.560841], [-0.002467, 7.393813, 14.498132], [1.942958, 9.071797, 13.635339], [5.900001, 6.411341, 12.703461], [-0.00368, 8.167363, 11.819106], [-0.004552, 5.539645, 10.914142], [5.8684, 7.27504, 10.042054], [-0.006361, 9.007669, 9.133066], [-0.00728, 6.368175, 8.300578], [1.944074, 8.149589, 7.386672], [5.851894, 5.469797, 6.355246], [-0.011438, 7.184313, 5.80942]]}, "relaxed_by_dft_angstrom": {"symbols": ["Pd", "Pd", "Pd", "Pd", "Pd", "Pd", "Pd", "Pd", "Pd", "Pd", "Pd", "Pd", "Pd", "Pd", "Pd", "Pd", "Pd", "Pd", "Pd", "Pd", "Pd", "Pd", "Pd", "Pd", "Pd", "Pd", "Pd", "Pd", "Pd", "Pd", "Pd", "Pd", "Pd", "Pd", "Pd", "Pd", "Pd", "Pd", "Pd", "Pd", "Pd", "Pd", "Pd", "Pd", "Pd", "Pd", "Pd", "Pd", "Pd", "Pd", "Pd", "Pd", "Pd", "Pd", "Pd", "Pd", "Pd", "Pd", "Pd", "Pd", "Pd", "Pd", "Pd", "Pd", "Pd", "Pd", "Pd", "Ge", "Pd", "Pd", "Pd", "Pd", "Pd", "Pd", "Pd", "Pd", "Pd", "Pd", "Pd", "Pd", "Pd", "Pd", "Pd", "Pd", "Pd", "Pd", "Pd", "Pd"], "cell": [[7.8162, 0.0, 0.0], [0.0, 8.738777, 0.0], [-1.921483, 1.092347, 19.982565]], "positions": [[0.002584, 1.395527, 15.347867], [2.020429, 2.641708, 16.686249], [0.007616, 4.360976, 17.199374], [0.008224, 1.737321, 18.215297], [1.973867, 3.519779, 19.161837], [5.880871, 0.860409, 19.934519], [1.93259, 1.523819, 0.856685], [3.880298, 3.328221, 1.800306], [3.888492, 0.665673, 2.70612], [1.933343, 2.385927, 3.370909], [1.942051, 8.644599, 4.559276], [1.977294, 3.022664, 14.228773], [3.906391, 4.712682, 13.573408], [-0.002806, 2.052101, 12.646185], [1.947728, 3.812864, 11.716979], [1.940766, 1.152821, 10.92994], [-0.005762, 2.910123, 10.008059], [1.944847, 4.660245, 9.098413], [1.946494, 2.005943, 8.30958], [3.900422, 3.797483, 7.376161], [-0.008384, 1.108365, 6.358011], [1.946081, 2.821274, 5.811425], [1.955212, 5.559611, 15.463165], [3.915346, 7.10005, 16.688591], [1.759117, 8.650382, 16.987821], [1.957065, 6.092734, 18.23216], [3.918161, 7.86223, 19.156773], [0.010832, 5.237401, 20.00774], [3.87056, 5.901761, 0.874333], [5.841099, 7.695735, 1.761532], [5.842666, 5.047859, 2.737832], [3.886688, 6.777648, 3.376009], [3.895962, 4.274661, 4.559964], [3.905646, 7.33238, 14.234059], [5.870591, 9.069297, 13.650868], [1.905184, 6.40753, 12.70741], [3.903922, 8.159672, 11.752783], [3.903133, 5.543512, 10.914043], [1.933749, 7.275942, 10.045577], [3.902216, 9.018792, 9.132158], [3.901499, 6.38476, 8.315693], [5.855889, 8.160198, 7.391547], [1.944503, 5.481679, 6.339505], [3.900043, 7.198729, 5.820321], [3.911996, 1.11157, 15.433777], [5.810139, 2.642589, 16.687083], [3.914854, 4.408394, 17.269935], [3.916324, 1.623465, 18.212567], [5.862183, 3.52002, 19.16225], [1.955538, 0.860074, 19.933714], [5.840431, 1.517741, 0.852741], [-0.012993, 3.328313, 1.799417], [-0.018448, 0.66461, 2.707244], [5.842503, 2.390599, 3.362118], [5.846873, 8.647946, 4.55311], [5.834154, 3.020313, 14.22875], [-0.002092, 4.708696, 13.632832], [3.904941, 2.021051, 12.652619], [5.860018, 3.812853, 11.717209], [5.866394, 1.152851, 10.930132], [3.902631, 2.910297, 10.014557], [5.858172, 4.660474, 9.099018], [5.856069, 2.006415, 8.308225], [-0.00932, 3.795466, 7.370429], [3.897603, 1.107661, 6.366656], [5.850999, 2.816923, 5.807007], [5.865189, 5.55538, 15.463107], [0.00767, 6.811276, 16.80681], [6.070251, 8.650252, 16.990483], [5.876398, 6.091999, 18.230765], [0.009681, 7.871973, 19.080898], [3.918424, 5.24846, 20.030554], [-0.005032, 5.901069, 0.872652], [1.934279, 7.699186, 1.76154], [1.936148, 5.046598, 2.745905], [-0.018239, 6.775803, 3.371022], [-0.015131, 4.27215, 4.556757], [-0.001632, 7.403888, 14.518617], [1.942968, 9.070317, 13.651822], [5.905219, 6.407443, 12.707627], [-0.003547, 8.162372, 11.824523], [-0.004544, 5.533153, 10.917317], [5.871612, 7.275895, 10.046337], [-0.006729, 9.017387, 9.129879], [-0.007127, 6.380256, 8.303138], [1.943547, 8.159399, 7.391946], [5.852656, 5.479273, 6.339431], [-0.011219, 7.197891, 5.811667]]}}, {"cell": "Σ5(210) tilt boundary with one Ge", "site": "interstitial, 9 neighbours at 2.35–2.75 Å and the next at 3.27", "energy_from_the_grain_eV": -0.914, "k_mesh": [4, 4, 2], "energy_eV": -619041.4810369221, "stress_GPa": [[0.9154, -0.0054, 0.0644], [-0.0054, 0.7658, -0.019], [0.0644, -0.019, -2.3067]], "total_site_moment_bohr_magnetons": 0.0, "start_made_by": "relaxation in the learned potential PET-OMat", "start_angstrom": {"symbols": ["Pd", "Pd", "Pd", "Pd", "Pd", "Pd", "Pd", "Pd", "Pd", "Pd", "Pd", "Pd", "Pd", "Pd", "Pd", "Pd", "Pd", "Pd", "Pd", "Pd", "Pd", "Pd", "Pd", "Pd", "Pd", "Pd", "Pd", "Pd", "Pd", "Pd", "Pd", "Pd", "Pd", "Pd", "Pd", "Pd", "Pd", "Pd", "Pd", "Pd", "Pd", "Pd", "Pd", "Pd", "Pd", "Pd", "Pd", "Pd", "Pd", "Pd", "Pd", "Pd", "Pd", "Pd", "Pd", "Pd", "Pd", "Pd", "Pd", "Pd", "Pd", "Pd", "Pd", "Pd", "Pd", "Pd", "Pd", "Pd", "Pd", "Pd", "Pd", "Pd", "Pd", "Pd", "Pd", "Pd", "Pd", "Pd", "Pd", "Pd", "Pd", "Pd", "Pd", "Pd", "Pd", "Pd", "Pd", "Pd", "Ge"], "cell": [[7.8162, 0.0, 0.0], [0.0, 8.738777, 0.0], [-1.921483, 1.092347, 19.982565]], "positions": [[-0.01326, 1.067347, 15.441499], [1.963839, 2.802136, 16.668294], [0.014265, 4.506345, 17.308614], [0.031349, 1.885298, 18.288701], [1.965492, 3.652662, 19.185208], [5.875281, 1.048656, 20.105616], [1.936366, 1.686659, 0.90609], [3.888287, 3.485133, 1.805271], [3.890038, 0.835122, 2.783227], [1.937592, 2.556266, 3.371029], [1.946159, 8.710606, 4.587553], [1.953267, 2.792844, 14.205137], [3.902253, 4.500418, 13.581946], [0.016792, 1.882131, 12.591646], [1.952582, 3.644747, 11.689183], [1.951633, 1.02929, 10.845521], [-0.003007, 2.782237, 9.967242], [1.949456, 4.532908, 9.085104], [1.948973, 1.911948, 8.263186], [3.90233, 3.718262, 7.354137], [-0.008507, 1.056915, 6.348017], [1.946032, 2.777258, 5.805436], [1.958381, 5.433676, 15.44141], [3.833784, 7.151747, 16.719439], [1.96257, 8.926337, 17.341807], [1.96337, 6.197782, 18.314272], [3.892014, 8.030054, 19.22757], [0.000874, 5.390705, 20.039284], [3.888792, 6.043698, 0.917178], [5.838812, 7.866342, 1.836106], [5.84673, 5.20047, 2.759803], [3.890082, 6.91508, 3.384235], [3.89317, 4.349073, 4.572241], [3.831161, 7.147791, 14.166611], [5.860852, 8.93316, 13.365892], [1.954072, 6.195584, 12.573916], [3.881633, 8.017966, 11.656315], [3.917739, 5.379728, 10.868692], [1.950453, 7.139266, 9.964633], [3.902093, 8.907651, 9.064187], [3.908285, 6.274154, 8.284443], [5.857618, 8.08056, 7.361966], [1.945835, 5.42452, 6.369783], [3.899786, 7.137372, 5.820996], [3.929969, 1.068812, 15.440833], [5.871504, 2.789522, 16.678329], [3.911577, 4.50583, 17.309465], [3.897651, 1.883973, 18.287774], [5.874012, 3.647577, 19.176477], [1.966305, 1.039091, 20.06272], [5.840662, 1.685995, 0.903347], [-0.018447, 3.485567, 1.806331], [-0.017203, 0.837791, 2.807926], [5.841474, 2.555045, 3.364891], [5.84416, 8.709798, 4.587884], [5.862796, 2.785292, 14.202349], [0.006958, 4.500813, 13.580519], [3.889276, 1.882472, 12.591727], [5.860333, 3.639098, 11.701506], [5.859291, 1.037263, 10.806335], [3.904889, 2.782159, 9.966815], [5.858697, 4.531279, 9.08724], [5.857511, 1.915703, 8.244689], [-0.00692, 3.71717, 7.35393], [3.900842, 1.057947, 6.354068], [5.853809, 2.780911, 5.795424], [5.867034, 5.363467, 15.442309], [0.089852, 7.153006, 16.718504], [5.872473, 8.939269, 17.534347], [5.871939, 6.215231, 18.269669], [0.039582, 8.030074, 19.227375], [3.931794, 5.39067, 20.039294], [-0.01983, 6.056334, 0.892217], [1.939834, 7.86589, 1.836334], [1.934298, 5.20115, 2.758897], [-0.018607, 6.915505, 3.372468], [-0.011077, 4.349387, 4.572961], [0.078083, 7.147058, 14.165742], [1.954638, 8.918608, 13.546128], [5.861158, 6.210577, 12.618062], [0.022722, 8.018042, 11.656653], [-0.013733, 5.380294, 10.868107], [5.859648, 7.148671, 9.987851], [-0.002167, 8.908625, 9.064091], [-0.009431, 6.27501, 8.280645], [1.945945, 8.082379, 7.357678], [5.854723, 5.424868, 6.366404], [-0.008255, 7.136771, 5.811356], [5.865751, 7.844698, 15.451959]]}, "relaxed_by_dft_angstrom": {"symbols": ["Pd", "Pd", "Pd", "Pd", "Pd", "Pd", "Pd", "Pd", "Pd", "Pd", "Pd", "Pd", "Pd", "Pd", "Pd", "Pd", "Pd", "Pd", "Pd", "Pd", "Pd", "Pd", "Pd", "Pd", "Pd", "Pd", "Pd", "Pd", "Pd", "Pd", "Pd", "Pd", "Pd", "Pd", "Pd", "Pd", "Pd", "Pd", "Pd", "Pd", "Pd", "Pd", "Pd", "Pd", "Pd", "Pd", "Pd", "Pd", "Pd", "Pd", "Pd", "Pd", "Pd", "Pd", "Pd", "Pd", "Pd", "Pd", "Pd", "Pd", "Pd", "Pd", "Pd", "Pd", "Pd", "Pd", "Pd", "Pd", "Pd", "Pd", "Pd", "Pd", "Pd", "Pd", "Pd", "Pd", "Pd", "Pd", "Pd", "Pd", "Pd", "Pd", "Pd", "Pd", "Pd", "Pd", "Pd", "Pd", "Ge"], "cell": [[7.8162, 0.0, 0.0], [0.0, 8.738777, 0.0], [-1.921483, 1.092347, 19.982565]], "positions": [[-0.016223, 1.070013, 15.439697], [1.96364, 2.794896, 16.668522], [0.018335, 4.502977, 17.303656], [0.030915, 1.882754, 18.289584], [1.964964, 3.653248, 19.180506], [5.874622, 1.047927, 20.107944], [1.936559, 1.683465, 0.9058], [3.887857, 3.482444, 1.801037], [3.890926, 0.834038, 2.795259], [1.936887, 2.554918, 3.369106], [1.947374, 8.709296, 4.586399], [1.953265, 2.787604, 14.202167], [3.897113, 4.497971, 13.593755], [0.016829, 1.877409, 12.591524], [1.951801, 3.640414, 11.690439], [1.951119, 1.023866, 10.844388], [-0.002639, 2.781333, 9.969221], [1.949581, 4.540911, 9.0866], [1.949019, 1.921964, 8.264909], [3.903805, 3.724366, 7.357655], [-0.006823, 1.056862, 6.336393], [1.947131, 2.779701, 5.808635], [1.958468, 5.444445, 15.442619], [3.846358, 7.152915, 16.71836], [1.962445, 8.920573, 17.340838], [1.963313, 6.201747, 18.307184], [3.890897, 8.032116, 19.227676], [0.000302, 5.387986, 20.034017], [3.887664, 6.04085, 0.912836], [5.839729, 7.865077, 1.838842], [5.845709, 5.197584, 2.761836], [3.889313, 6.911241, 3.38102], [3.894437, 4.348643, 4.569125], [3.842435, 7.151152, 14.163191], [5.861326, 8.932177, 13.362855], [1.953664, 6.194123, 12.581274], [3.88163, 8.015428, 11.65208], [3.917019, 5.371866, 10.876143], [1.950173, 7.137888, 9.97008], [3.901301, 8.916136, 9.059698], [3.907665, 6.282708, 8.289393], [5.857762, 8.086994, 7.365967], [1.946959, 5.424206, 6.360105], [3.90246, 7.138769, 5.823873], [3.932705, 1.069736, 15.439274], [5.871417, 2.793245, 16.676701], [3.907291, 4.502689, 17.305317], [3.897314, 1.881656, 18.288839], [5.873281, 3.643944, 19.173561], [1.965632, 1.039986, 20.068224], [5.839238, 1.682773, 0.903654], [-0.017845, 3.484868, 1.803783], [-0.017325, 0.837107, 2.81999], [5.842316, 2.555679, 3.362382], [5.844936, 8.709268, 4.587801], [5.861635, 2.792292, 14.198098], [0.011136, 4.497783, 13.593254], [3.888599, 1.877933, 12.591283], [5.860267, 3.631889, 11.700188], [5.859278, 1.030955, 10.806042], [3.903849, 2.781302, 9.969047], [5.858518, 4.539976, 9.085778], [5.85807, 1.924967, 8.248761], [-0.007495, 3.723859, 7.357421], [3.900422, 1.058299, 6.343395], [5.855482, 2.778769, 5.798283], [5.865939, 5.376884, 15.443923], [0.078646, 7.153511, 16.716897], [5.872116, 8.939466, 17.53535], [5.872089, 6.210214, 18.271149], [0.039752, 8.032265, 19.226927], [3.930803, 5.388023, 20.034851], [-0.020071, 6.053703, 0.88803], [1.938567, 7.865236, 1.838686], [1.935535, 5.197564, 2.761399], [-0.01833, 6.910606, 3.37021], [-0.010203, 4.349889, 4.570136], [0.066816, 7.15038, 14.161826], [1.954321, 8.913498, 13.550793], [5.861149, 6.201021, 12.616959], [0.021949, 8.015381, 11.651934], [-0.013698, 5.372226, 10.875915], [5.859437, 7.14634, 9.992074], [-0.001725, 8.916828, 9.059216], [-0.008455, 6.283091, 8.286], [1.946502, 8.087765, 7.3605], [5.85501, 5.423243, 6.35544], [-0.007911, 7.138332, 5.815838], [5.866789, 7.855152, 15.450733]]}}, {"cell": "clean Σ9(221) tilt boundary", "k_mesh": [4, 4, 2], "energy_eV": -670623.1949823946, "stress_GPa": [[1.4037, -0.0, 0.0], [-0.0, 0.1951, 0.0384], [0.0, 0.0384, -0.5038]], "total_site_moment_bohr_magnetons": 0.0, "start_made_by": "relaxation in the learned potential PET-OMat", "start_angstrom": {"symbols": ["Pd", "Pd", "Pd", "Pd", "Pd", "Pd", "Pd", "Pd", "Pd", "Pd", "Pd", "Pd", "Pd", "Pd", "Pd", "Pd", "Pd", "Pd", "Pd", "Pd", "Pd", "Pd", "Pd", "Pd", "Pd", "Pd", "Pd", "Pd", "Pd", "Pd", "Pd", "Pd", "Pd", "Pd", "Pd", "Pd", "Pd", "Pd", "Pd", "Pd", "Pd", "Pd", "Pd", "Pd", "Pd", "Pd", "Pd", "Pd", "Pd", "Pd", "Pd", "Pd", "Pd", "Pd", "Pd", "Pd", "Pd", "Pd", "Pd", "Pd", "Pd", "Pd", "Pd", "Pd", "Pd", "Pd", "Pd", "Pd", "Pd", "Pd", "Pd", "Pd", "Pd", "Pd", "Pd", "Pd", "Pd", "Pd", "Pd", "Pd", "Pd", "Pd", "Pd", "Pd", "Pd", "Pd", "Pd", "Pd", "Pd", "Pd", "Pd", "Pd", "Pd", "Pd", "Pd", "Pd"], "cell": [[8.290332, -0.0, -0.0], [0.0, 8.290332, -0.0], [-0.0, -0.829033, 21.45435]], "positions": [[0.69527, 4.89909, 16.166344], [2.076992, 0.810396, 17.327598], [0.69527, 3.049759, 17.936848], [2.076992, 5.432188, 18.452861], [0.69527, -0.615009, 19.150473], [2.076992, 1.679706, 19.903802], [0.69527, 4.024888, 20.475578], [2.076992, 6.334565, 21.094363], [0.69527, 1.134048, 0.386601], [2.076992, 3.443725, 1.005386], [0.69527, 5.788907, 1.577162], [2.076992, 8.083622, 2.330491], [0.69527, 2.036425, 3.028103], [2.076992, 4.418855, 3.544117], [0.69527, 6.658217, 4.153366], [2.076992, 2.569524, 5.31462], [2.076992, 7.167087, 15.620691], [0.69527, 1.235042, 15.027738], [2.076992, 3.478372, 14.340976], [0.69527, 5.801239, 13.632337], [2.076992, -0.168265, 13.031997], [0.69527, 2.124905, 12.386437], [2.076992, 4.421318, 11.703993], [0.69527, 6.730437, 11.05559], [2.076992, 0.738176, 10.425375], [0.69527, 3.047296, 9.776971], [2.076992, 5.343708, 9.094527], [0.69527, 7.636878, 8.448967], [2.076992, 1.667375, 7.848627], [0.69527, 3.990242, 7.139988], [2.076992, 6.233572, 6.453226], [0.69527, 0.301526, 5.860273], [3.458714, 4.89909, 16.166344], [4.840436, 0.810396, 17.327598], [3.458714, 3.049759, 17.936848], [4.840436, 5.432188, 18.452861], [3.458714, -0.615009, 19.150473], [4.840436, 1.679706, 19.903802], [3.458714, 4.024888, 20.475578], [4.840436, 6.334565, 21.094363], [3.458714, 1.134048, 0.386601], [4.840436, 3.443725, 1.005386], [3.458714, 5.788907, 1.577162], [4.840436, 8.083622, 2.330491], [3.458714, 2.036425, 3.028103], [4.840436, 4.418855, 3.544117], [3.458714, 6.658217, 4.153366], [4.840436, 2.569524, 5.31462], [4.840436, 7.167087, 15.620691], [3.458714, 1.235042, 15.027738], [4.840436, 3.478372, 14.340976], [3.458714, 5.801239, 13.632337], [4.840436, -0.168265, 13.031997], [3.458714, 2.124905, 12.386437], [4.840436, 4.421318, 11.703993], [3.458714, 6.730437, 11.05559], [4.840436, 0.738176, 10.425375], [3.458714, 3.047296, 9.776971], [4.840436, 5.343708, 9.094527], [3.458714, 7.636878, 8.448967], [4.840436, 1.667375, 7.848627], [3.458714, 3.990242, 7.139988], [4.840436, 6.233572, 6.453226], [3.458714, 0.301526, 5.860273], [6.222158, 4.89909, 16.166344], [7.60388, 0.810396, 17.327598], [6.222158, 3.049759, 17.936848], [7.60388, 5.432188, 18.452861], [6.222158, -0.615009, 19.150473], [7.60388, 1.679706, 19.903802], [6.222158, 4.024888, 20.475578], [7.60388, 6.334565, 21.094363], [6.222158, 1.134048, 0.386601], [7.60388, 3.443725, 1.005386], [6.222158, 5.788907, 1.577162], [7.60388, 8.083622, 2.330491], [6.222158, 2.036425, 3.028103], [7.60388, 4.418855, 3.544117], [6.222158, 6.658217, 4.153366], [7.60388, 2.569524, 5.31462], [7.60388, 7.167087, 15.620691], [6.222158, 1.235042, 15.027738], [7.60388, 3.478372, 14.340976], [6.222158, 5.801239, 13.632337], [7.60388, -0.168265, 13.031997], [6.222158, 2.124905, 12.386437], [7.60388, 4.421318, 11.703993], [6.222158, 6.730437, 11.05559], [7.60388, 0.738176, 10.425375], [6.222158, 3.047296, 9.776971], [7.60388, 5.343708, 9.094527], [6.222158, 7.636878, 8.448967], [7.60388, 1.667375, 7.848627], [6.222158, 3.990242, 7.139988], [7.60388, 6.233572, 6.453226], [6.222158, 0.301526, 5.860273]]}, "relaxed_by_dft_angstrom": {"symbols": ["Pd", "Pd", "Pd", "Pd", "Pd", "Pd", "Pd", "Pd", "Pd", "Pd", "Pd", "Pd", "Pd", "Pd", "Pd", "Pd", "Pd", "Pd", "Pd", "Pd", "Pd", "Pd", "Pd", "Pd", "Pd", "Pd", "Pd", "Pd", "Pd", "Pd", "Pd", "Pd", "Pd", "Pd", "Pd", "Pd", "Pd", "Pd", "Pd", "Pd", "Pd", "Pd", "Pd", "Pd", "Pd", "Pd", "Pd", "Pd", "Pd", "Pd", "Pd", "Pd", "Pd", "Pd", "Pd", "Pd", "Pd", "Pd", "Pd", "Pd", "Pd", "Pd", "Pd", "Pd", "Pd", "Pd", "Pd", "Pd", "Pd", "Pd", "Pd", "Pd", "Pd", "Pd", "Pd", "Pd", "Pd", "Pd", "Pd", "Pd", "Pd", "Pd", "Pd", "Pd", "Pd", "Pd", "Pd", "Pd", "Pd", "Pd", "Pd", "Pd", "Pd", "Pd", "Pd", "Pd"], "cell": [[8.290332, 0.0, 0.0], [0.0, 8.290332, 0.0], [0.0, -0.829033, 21.45435]], "positions": [[0.69527, 4.89909, 16.166344], [2.076992, 0.810396, 17.327598], [0.69527, 3.049759, 17.936848], [2.076992, 5.432188, 18.452861], [0.69527, -0.615009, 19.150473], [2.076992, 1.679706, 19.903802], [0.69527, 4.024888, 20.475578], [2.076992, 6.334565, 21.094363], [0.69527, 1.134048, 0.386601], [2.076992, 3.443725, 1.005386], [0.69527, 5.788907, 1.577162], [2.076992, 8.083622, 2.330491], [0.69527, 2.036425, 3.028103], [2.076992, 4.418855, 3.544117], [0.69527, 6.658217, 4.153366], [2.076992, 2.569524, 5.31462], [2.076992, 7.167087, 15.620691], [0.69527, 1.235042, 15.027738], [2.076992, 3.478372, 14.340976], [0.69527, 5.801239, 13.632337], [2.076992, -0.168265, 13.031997], [0.69527, 2.124905, 12.386437], [2.076992, 4.421318, 11.703993], [0.69527, 6.730437, 11.05559], [2.076992, 0.738176, 10.425375], [0.69527, 3.047296, 9.776971], [2.076992, 5.343708, 9.094527], [0.69527, 7.636878, 8.448967], [2.076992, 1.667375, 7.848627], [0.69527, 3.990242, 7.139988], [2.076992, 6.233572, 6.453226], [0.69527, 0.301526, 5.860273], [3.458714, 4.89909, 16.166344], [4.840436, 0.810396, 17.327598], [3.458714, 3.049759, 17.936848], [4.840436, 5.432188, 18.452861], [3.458714, -0.615009, 19.150473], [4.840436, 1.679706, 19.903802], [3.458714, 4.024888, 20.475578], [4.840436, 6.334565, 21.094363], [3.458714, 1.134048, 0.386601], [4.840436, 3.443725, 1.005386], [3.458714, 5.788907, 1.577162], [4.840436, 8.083622, 2.330491], [3.458714, 2.036425, 3.028103], [4.840436, 4.418855, 3.544117], [3.458714, 6.658217, 4.153366], [4.840436, 2.569524, 5.31462], [4.840436, 7.167087, 15.620691], [3.458714, 1.235042, 15.027738], [4.840436, 3.478372, 14.340976], [3.458714, 5.801239, 13.632337], [4.840436, -0.168265, 13.031997], [3.458714, 2.124905, 12.386437], [4.840436, 4.421318, 11.703993], [3.458714, 6.730437, 11.05559], [4.840436, 0.738176, 10.425375], [3.458714, 3.047296, 9.776971], [4.840436, 5.343708, 9.094527], [3.458714, 7.636878, 8.448967], [4.840436, 1.667375, 7.848627], [3.458714, 3.990242, 7.139988], [4.840436, 6.233572, 6.453226], [3.458714, 0.301526, 5.860273], [6.222158, 4.89909, 16.166344], [7.60388, 0.810396, 17.327598], [6.222158, 3.049759, 17.936848], [7.60388, 5.432188, 18.452861], [6.222158, -0.615009, 19.150473], [7.60388, 1.679706, 19.903802], [6.222158, 4.024888, 20.475578], [7.60388, 6.334565, 21.094363], [6.222158, 1.134048, 0.386601], [7.60388, 3.443725, 1.005386], [6.222158, 5.788907, 1.577162], [7.60388, 8.083622, 2.330491], [6.222158, 2.036425, 3.028103], [7.60388, 4.418855, 3.544117], [6.222158, 6.658217, 4.153366], [7.60388, 2.569524, 5.31462], [7.60388, 7.167087, 15.620691], [6.222158, 1.235042, 15.027738], [7.60388, 3.478372, 14.340976], [6.222158, 5.801239, 13.632337], [7.60388, -0.168265, 13.031997], [6.222158, 2.124905, 12.386437], [7.60388, 4.421318, 11.703993], [6.222158, 6.730437, 11.05559], [7.60388, 0.738176, 10.425375], [6.222158, 3.047296, 9.776971], [7.60388, 5.343708, 9.094527], [6.222158, 7.636878, 8.448967], [7.60388, 1.667375, 7.848627], [6.222158, 3.990242, 7.139988], [7.60388, 6.233572, 6.453226], [6.222158, 0.301526, 5.860273]]}}, {"cell": "Σ9(221) tilt boundary with one Ge", "site": "in place of one Pd, 0.1 Å from site 1, with like sites only 2.76 Å apart, 10 neighbours at 2.42–2.79 Å and the next at 3.81", "energy_from_the_grain_eV": -0.624, "k_mesh": [4, 4, 2], "energy_eV": -667942.6572383853, "stress_GPa": [[1.3371, -0.0, 0.0], [-0.0, 0.5359, -0.0665], [0.0, -0.0665, 0.1619]], "total_site_moment_bohr_magnetons": 0.0, "start_made_by": "relaxation in the learned potential PET-OMat", "start_angstrom": {"symbols": ["Ge", "Pd", "Pd", "Pd", "Pd", "Pd", "Pd", "Pd", "Pd", "Pd", "Pd", "Pd", "Pd", "Pd", "Pd", "Pd", "Pd", "Pd", "Pd", "Pd", "Pd", "Pd", "Pd", "Pd", "Pd", "Pd", "Pd", "Pd", "Pd", "Pd", "Pd", "Pd", "Pd", "Pd", "Pd", "Pd", "Pd", "Pd", "Pd", "Pd", "Pd", "Pd", "Pd", "Pd", "Pd", "Pd", "Pd", "Pd", "Pd", "Pd", "Pd", "Pd", "Pd", "Pd", "Pd", "Pd", "Pd", "Pd", "Pd", "Pd", "Pd", "Pd", "Pd", "Pd", "Pd", "Pd", "Pd", "Pd", "Pd", "Pd", "Pd", "Pd", "Pd", "Pd", "Pd", "Pd", "Pd", "Pd", "Pd", "Pd", "Pd", "Pd", "Pd", "Pd", "Pd", "Pd", "Pd", "Pd", "Pd", "Pd", "Pd", "Pd", "Pd", "Pd", "Pd", "Pd"], "cell": [[8.290332, 0.0, 0.0], [0.0, 8.290332, 0.0], [0.0, -0.829033, 21.45435]], "positions": [[0.696214, 4.987204, 16.128578], [2.085244, 0.8452, 17.337579], [0.696214, 3.147017, 17.711639], [2.072426, 5.496767, 18.354818], [0.696214, -0.573269, 19.154232], [2.060686, 1.731049, 19.888148], [0.696214, 4.064548, 20.382859], [2.074344, 6.354161, 21.073712], [0.696214, 1.15773, 0.375923], [2.074778, 3.479503, 0.981848], [0.696214, 5.809346, 1.552948], [2.075573, 8.103456, 2.327112], [0.696214, 2.06342, 3.010805], [2.077256, 4.433525, 3.535919], [0.696214, 6.67121, 4.149849], [2.074298, 2.573298, 5.313964], [2.072089, 7.097446, 15.721665], [0.696214, 1.15392, 15.046006], [2.052082, 3.449288, 14.432954], [0.696214, 5.761162, 13.701388], [2.078474, -0.209733, 13.066518], [0.696214, 2.096821, 12.433444], [2.076786, 4.396341, 11.746157], [0.696214, 6.7039, 11.088462], [2.074623, 0.717759, 10.444653], [0.696214, 3.032386, 9.81038], [2.076198, 5.329965, 9.114641], [0.696214, 7.624988, 8.462625], [2.075956, 1.662817, 7.8621], [0.696214, 3.983387, 7.15668], [2.076659, 6.228972, 6.458901], [0.696214, 0.300234, 5.874354], [3.477996, 4.846388, 16.15342], [4.84138, 0.834323, 17.331651], [3.468423, 3.066092, 17.972917], [4.84138, 5.476123, 18.439238], [3.458285, -0.577609, 19.160756], [4.84138, 1.711327, 19.927874], [3.458424, 4.072778, 20.46765], [4.84138, 6.371135, 21.098536], [3.454226, 1.161828, 0.39039], [4.84138, 3.475548, 1.014469], [3.459742, 5.8172, 1.576266], [4.84138, 8.109449, 2.336929], [3.457105, 2.061465, 3.024265], [4.84138, 4.438989, 3.554992], [3.45645, 6.676755, 4.15534], [4.84138, 2.569632, 5.315125], [4.84138, 7.146731, 15.653756], [3.460883, 1.198501, 15.02739], [4.84138, 3.452767, 14.320637], [3.464326, 5.785349, 13.648545], [4.84138, -0.184903, 13.038304], [3.4526, 2.103561, 12.396808], [4.84138, 4.405616, 11.706474], [3.458419, 6.713066, 11.067124], [4.84138, 0.72132, 10.42666], [3.457451, 3.033924, 9.790319], [4.84138, 5.332911, 9.099844], [3.45818, 7.626119, 8.457106], [4.84138, 1.663631, 7.855426], [3.458129, 3.984973, 7.147395], [4.84138, 6.229132, 6.453541], [3.458341, 0.30467, 5.874333], [6.204765, 4.846388, 16.15342], [7.597517, 0.8452, 17.337579], [6.214338, 3.066092, 17.972917], [7.610334, 5.496767, 18.354818], [6.224475, -0.577609, 19.160756], [7.622074, 1.731049, 19.888148], [6.224337, 4.072778, 20.46765], [7.608417, 6.354161, 21.073712], [6.228535, 1.161828, 0.39039], [7.607982, 3.479503, 0.981848], [6.223018, 5.8172, 1.576266], [7.607187, 8.103456, 2.327112], [6.225655, 2.061465, 3.024265], [7.605505, 4.433525, 3.535919], [6.226311, 6.676755, 4.15534], [7.608463, 2.573298, 5.313964], [7.610672, 7.097446, 15.721665], [6.221877, 1.198501, 15.02739], [7.630679, 3.449288, 14.432954], [6.218434, 5.785349, 13.648545], [7.604286, -0.209733, 13.066518], [6.230161, 2.103561, 12.396808], [7.605974, 4.396341, 11.746157], [6.224342, 6.713066, 11.067124], [7.608137, 0.717759, 10.444653], [6.22531, 3.033924, 9.790319], [7.606563, 5.329965, 9.114641], [6.22458, 7.626119, 8.457106], [7.606804, 1.662817, 7.8621], [6.224631, 3.984973, 7.147395], [7.606101, 6.228972, 6.458901], [6.22442, 0.30467, 5.874333]]}, "relaxed_by_dft_angstrom": {"symbols": ["Ge", "Pd", "Pd", "Pd", "Pd", "Pd", "Pd", "Pd", "Pd", "Pd", "Pd", "Pd", "Pd", "Pd", "Pd", "Pd", "Pd", "Pd", "Pd", "Pd", "Pd", "Pd", "Pd", "Pd", "Pd", "Pd", "Pd", "Pd", "Pd", "Pd", "Pd", "Pd", "Pd", "Pd", "Pd", "Pd", "Pd", "Pd", "Pd", "Pd", "Pd", "Pd", "Pd", "Pd", "Pd", "Pd", "Pd", "Pd", "Pd", "Pd", "Pd", "Pd", "Pd", "Pd", "Pd", "Pd", "Pd", "Pd", "Pd", "Pd", "Pd", "Pd", "Pd", "Pd", "Pd", "Pd", "Pd", "Pd", "Pd", "Pd", "Pd", "Pd", "Pd", "Pd", "Pd", "Pd", "Pd", "Pd", "Pd", "Pd", "Pd", "Pd", "Pd", "Pd", "Pd", "Pd", "Pd", "Pd", "Pd", "Pd", "Pd", "Pd", "Pd", "Pd", "Pd", "Pd"], "cell": [[8.290332, 0.0, 0.0], [0.0, 8.290332, 0.0], [0.0, -0.829033, 21.45435]], "positions": [[0.696214, 5.000251, 16.126469], [2.085568, 0.826692, 17.344194], [0.696214, 3.143091, 17.674852], [2.066551, 5.486736, 18.340307], [0.696214, -0.584818, 19.159112], [2.059691, 1.728939, 19.886878], [0.696214, 4.059939, 20.372252], [2.074972, 6.348953, 21.075287], [0.696214, 1.157964, 0.369756], [2.073756, 3.480495, 0.982729], [0.696214, 5.809918, 1.547133], [2.076534, 8.110892, 2.318556], [0.696214, 2.071225, 3.016059], [2.076544, 4.44265, 3.538367], [0.696214, 6.689344, 4.141671], [2.074682, 2.578021, 5.317727], [2.073577, 7.094648, 15.70799], [0.696214, 1.143967, 15.054237], [2.04937, 3.452378, 14.459084], [0.696214, 5.751689, 13.704585], [2.077252, -0.210589, 13.064048], [0.696214, 2.102289, 12.451347], [2.075771, 4.393541, 11.754768], [0.696214, 6.697254, 11.082848], [2.074895, 0.719815, 10.46022], [0.696214, 3.030385, 9.816376], [2.075851, 5.325382, 9.112465], [0.696214, 7.6221, 8.467994], [2.074881, 1.659337, 7.871174], [0.696214, 3.980791, 7.162843], [2.075553, 6.229434, 6.449731], [0.696214, 0.305473, 5.882287], [3.485616, 4.862217, 16.153905], [4.84138, 0.811621, 17.338682], [3.467615, 3.055092, 17.959747], [4.84138, 5.461337, 18.447219], [3.457408, -0.590026, 19.165725], [4.84138, 1.710312, 19.925909], [3.454058, 4.067982, 20.459285], [4.84138, 6.367772, 21.104268], [3.45653, 1.165613, 0.387772], [4.84138, 3.481361, 1.01578], [3.459173, 5.817858, 1.572506], [4.84138, 8.116433, 2.336208], [3.457233, 2.070382, 3.029116], [4.84138, 4.448648, 3.557498], [3.455641, 6.693123, 4.148815], [4.84138, 2.574071, 5.31811], [4.84138, 7.155987, 15.626013], [3.460639, 1.203201, 15.034115], [4.84138, 3.461523, 14.321498], [3.465904, 5.785997, 13.637857], [4.84138, -0.182386, 13.027478], [3.45046, 2.111185, 12.409697], [4.84138, 4.40619, 11.706089], [3.45799, 6.707371, 11.056649], [4.84138, 0.725588, 10.436686], [3.456562, 3.032122, 9.791059], [4.84138, 5.328023, 9.092334], [3.457729, 7.622623, 8.459778], [4.84138, 1.661072, 7.862449], [3.457605, 3.984045, 7.15078], [4.84138, 6.229545, 6.443773], [3.458796, 0.308649, 5.882288], [6.197144, 4.862217, 16.153905], [7.597192, 0.826692, 17.344194], [6.215146, 3.055092, 17.959747], [7.616209, 5.486736, 18.340307], [6.225352, -0.590026, 19.165725], [7.623069, 1.728939, 19.886878], [6.228703, 4.067982, 20.459285], [7.607789, 6.348953, 21.075287], [6.22623, 1.165613, 0.387772], [7.609004, 3.480495, 0.982729], [6.223587, 5.817858, 1.572506], [7.606226, 8.110892, 2.318556], [6.225527, 2.070382, 3.029116], [7.606216, 4.44265, 3.538367], [6.227119, 6.693123, 4.148815], [7.608079, 2.578021, 5.317727], [7.609183, 7.094648, 15.70799], [6.222122, 1.203201, 15.034115], [7.63339, 3.452378, 14.459084], [6.216856, 5.785997, 13.637857], [7.605508, -0.210589, 13.064048], [6.232301, 2.111185, 12.409697], [7.60699, 4.393541, 11.754768], [6.22477, 6.707371, 11.056649], [7.607866, 0.719815, 10.46022], [6.226198, 3.032122, 9.791059], [7.606909, 5.325382, 9.112465], [6.225031, 7.622623, 8.459778], [7.607879, 1.659337, 7.871174], [6.225156, 3.984045, 7.15078], [7.607208, 6.229434, 6.449731], [6.223964, 0.308649, 5.882288]]}}, {"cell": "Σ9(221) tilt boundary with one Ge", "site": "interstitial, with like sites only 2.75 Å apart, 8 neighbours at 2.32–2.54 Å and the next at 3.43", "energy_from_the_grain_eV": -0.524, "k_mesh": [4, 4, 2], "energy_eV": -674928.1831646995, "stress_GPa": [[-0.0759, -0.0, -0.0], [-0.0, -1.2417, 0.0135], [-0.0, 0.0135, -2.7698]], "total_site_moment_bohr_magnetons": 0.0, "start_made_by": "relaxation in the learned potential PET-OMat", "start_angstrom": {"symbols": ["Pd", "Pd", "Pd", "Pd", "Pd", "Pd", "Pd", "Pd", "Pd", "Pd", "Pd", "Pd", "Pd", "Pd", "Pd", "Pd", "Pd", "Pd", "Pd", "Pd", "Pd", "Pd", "Pd", "Pd", "Pd", "Pd", "Pd", "Pd", "Pd", "Pd", "Pd", "Pd", "Pd", "Pd", "Pd", "Pd", "Pd", "Pd", "Pd", "Pd", "Pd", "Pd", "Pd", "Pd", "Pd", "Pd", "Pd", "Pd", "Pd", "Pd", "Pd", "Pd", "Pd", "Pd", "Pd", "Pd", "Pd", "Pd", "Pd", "Pd", "Pd", "Pd", "Pd", "Pd", "Pd", "Pd", "Pd", "Pd", "Pd", "Pd", "Pd", "Pd", "Pd", "Pd", "Pd", "Pd", "Pd", "Pd", "Pd", "Pd", "Pd", "Pd", "Pd", "Pd", "Pd", "Pd", "Pd", "Pd", "Pd", "Pd", "Pd", "Pd", "Pd", "Pd", "Pd", "Pd", "Ge"], "cell": [[8.290332, 0.0, 0.0], [0.0, 8.290332, 0.0], [0.0, -0.829033, 21.45435]], "positions": [[0.695744, 4.906752, 16.165642], [2.070188, 0.804476, 17.32437], [0.695744, 3.048309, 17.911975], [2.076591, 5.425954, 18.438045], [0.695744, -0.625712, 19.144238], [2.068554, 1.680164, 19.871005], [0.695744, 4.028547, 20.448213], [2.080498, 6.318435, 21.074277], [0.695744, 1.127244, 0.365506], [2.058945, 3.429801, 0.976114], [0.695744, 5.775665, 1.565112], [2.07316, 8.06671, 2.285746], [0.695744, 2.007848, 3.044782], [2.063123, 4.423907, 3.53832], [0.695744, 6.679184, 4.156371], [2.078937, 2.588659, 5.341394], [2.077385, 7.168273, 15.63223], [0.695744, 1.240202, 15.040352], [2.074632, 3.47981, 14.357885], [0.695744, 5.809788, 13.649294], [2.076207, -0.163125, 13.059031], [0.695744, 2.129539, 12.416182], [2.07719, 4.428924, 11.741892], [0.695744, 6.739497, 11.082628], [2.074567, 0.742868, 10.469165], [0.695744, 3.066964, 9.834977], [2.071053, 5.352174, 9.138732], [0.695744, 7.645152, 8.468921], [2.062183, 1.696345, 7.920988], [0.695744, 3.984803, 7.184483], [2.062601, 6.201477, 6.476736], [0.695744, 0.315124, 5.882954], [3.450293, 4.900272, 16.157501], [4.84091, 0.804826, 17.312444], [3.456322, 3.036296, 17.893745], [4.84091, 5.415289, 18.396276], [3.455778, -0.631679, 19.103757], [4.84091, 1.66878, 19.849603], [3.451974, 3.996135, 20.423355], [4.84091, 6.275845, 20.983063], [3.444234, 1.132168, 0.296502], [4.84091, 3.423281, 0.941172], [3.437183, 5.726451, 1.528394], [4.84091, 7.963485, 2.042785], [3.427503, 2.085604, 2.949514], [4.84091, 4.442563, 3.486623], [3.444241, 6.659255, 4.159028], [4.84091, 2.688509, 5.369454], [4.84091, 7.159026, 15.63757], [3.456606, 1.24132, 15.044262], [4.84091, 3.47694, 14.362457], [3.45908, 5.805453, 13.654801], [4.84091, -0.163189, 13.070756], [3.457371, 2.12745, 12.422362], [4.84091, 4.420555, 11.746904], [3.459781, 6.728174, 11.109918], [4.84091, 0.7423, 10.486518], [3.456296, 3.05529, 9.835955], [4.84091, 5.336001, 9.147123], [3.46149, 7.620332, 8.544882], [4.84091, 1.689946, 7.932707], [3.446149, 3.994709, 7.210172], [4.84091, 6.217239, 6.491656], [3.366985, 0.280455, 6.069933], [6.231526, 4.900272, 16.157501], [7.611632, 0.804476, 17.32437], [6.225498, 3.036296, 17.893745], [7.605229, 5.425954, 18.438045], [6.226042, -0.631679, 19.103757], [7.613266, 1.680164, 19.871005], [6.229846, 3.996135, 20.423355], [7.601321, 6.318435, 21.074277], [6.237586, 1.132168, 0.296502], [7.622874, 3.429801, 0.976114], [6.244637, 5.726451, 1.528394], [7.60866, 8.06671, 2.285746], [6.254316, 2.085604, 2.949514], [7.618696, 4.423907, 3.53832], [6.237579, 6.659255, 4.159028], [7.602883, 2.588659, 5.341394], [7.604434, 7.168273, 15.63223], [6.225213, 1.24132, 15.044262], [7.607188, 3.47981, 14.357885], [6.222739, 5.805453, 13.654801], [7.605613, -0.163125, 13.059031], [6.224449, 2.12745, 12.422362], [7.60463, 4.428924, 11.741892], [6.222039, 6.728174, 11.109918], [7.607253, 0.742868, 10.469165], [6.225523, 3.05529, 9.835955], [7.610767, 5.352174, 9.138732], [6.22033, 7.620332, 8.544882], [7.619636, 1.696345, 7.920988], [6.23567, 3.994709, 7.210172], [7.619219, 6.201477, 6.476736], [6.314835, 0.280455, 6.069933], [4.84091, 0.504538, 4.218865]]}, "relaxed_by_dft_angstrom": {"symbols": ["Pd", "Pd", "Pd", "Pd", "Pd", "Pd", "Pd", "Pd", "Pd", "Pd", "Pd", "Pd", "Pd", "Pd", "Pd", "Pd", "Pd", "Pd", "Pd", "Pd", "Pd", "Pd", "Pd", "Pd", "Pd", "Pd", "Pd", "Pd", "Pd", "Pd", "Pd", "Pd", "Pd", "Pd", "Pd", "Pd", "Pd", "Pd", "Pd", "Pd", "Pd", "Pd", "Pd", "Pd", "Pd", "Pd", "Pd", "Pd", "Pd", "Pd", "Pd", "Pd", "Pd", "Pd", "Pd", "Pd", "Pd", "Pd", "Pd", "Pd", "Pd", "Pd", "Pd", "Pd", "Pd", "Pd", "Pd", "Pd", "Pd", "Pd", "Pd", "Pd", "Pd", "Pd", "Pd", "Pd", "Pd", "Pd", "Pd", "Pd", "Pd", "Pd", "Pd", "Pd", "Pd", "Pd", "Pd", "Pd", "Pd", "Pd", "Pd", "Pd", "Pd", "Pd", "Pd", "Pd", "Ge"], "cell": [[8.290332, 0.0, 0.0], [0.0, 8.290332, 0.0], [0.0, -0.829033, 21.45435]], "positions": [[0.695744, 4.909532, 16.165624], [2.070132, 0.786922, 17.331254], [0.695744, 3.0376, 17.905528], [2.076877, 5.413324, 18.436759], [0.695744, -0.63314, 19.149492], [2.068504, 1.682329, 19.873402], [0.695744, 4.025592, 20.44849], [2.079487, 6.318034, 21.07802], [0.695744, 1.135169, 0.361164], [2.061773, 3.436899, 0.982664], [0.695744, 5.778683, 1.569304], [2.06627, 8.077088, 2.283807], [0.695744, 2.026588, 3.041447], [2.066711, 4.431317, 3.54669], [0.695744, 6.69174, 4.154819], [2.07592, 2.58151, 5.339307], [2.077593, 7.166387, 15.622048], [0.695744, 1.237476, 15.048897], [2.074209, 3.479657, 14.362709], [0.695744, 5.810091, 13.643567], [2.075865, -0.162056, 13.054271], [0.695744, 2.1342, 12.424693], [2.07767, 4.428523, 11.743462], [0.695744, 6.734028, 11.071708], [2.074588, 0.749128, 10.47988], [0.695744, 3.068523, 9.833231], [2.070961, 5.346939, 9.127482], [0.695744, 7.645406, 8.476012], [2.063251, 1.696848, 7.928257], [0.695744, 3.980214, 7.180043], [2.065483, 6.198829, 6.464484], [0.695744, 0.312175, 5.902611], [3.450912, 4.903547, 16.155395], [4.84091, 0.786167, 17.318399], [3.457135, 3.026712, 17.885064], [4.84091, 5.402497, 18.397318], [3.455509, -0.639984, 19.109546], [4.84091, 1.669908, 19.848274], [3.452311, 3.995579, 20.422458], [4.84091, 6.275859, 20.985061], [3.443671, 1.136443, 0.293921], [4.84091, 3.427456, 0.941885], [3.439241, 5.737696, 1.526833], [4.84091, 7.979811, 2.047784], [3.430489, 2.081635, 2.957517], [4.84091, 4.443548, 3.48825], [3.445863, 6.674809, 4.148729], [4.84091, 2.676973, 5.36327], [4.84091, 7.157563, 15.625005], [3.456908, 1.239956, 15.052101], [4.84091, 3.478064, 14.365499], [3.458715, 5.807544, 13.647458], [4.84091, -0.161124, 13.065104], [3.457571, 2.132035, 12.430257], [4.84091, 4.42057, 11.748171], [3.459917, 6.7244, 11.09828], [4.84091, 0.747985, 10.495127], [3.456842, 3.056553, 9.83359], [4.84091, 5.331502, 9.138348], [3.460307, 7.621451, 8.549943], [4.84091, 1.689373, 7.937703], [3.447316, 3.991552, 7.202459], [4.84091, 6.218847, 6.490311], [3.371766, 0.283095, 6.072507], [6.230908, 4.903547, 16.155395], [7.611687, 0.786922, 17.331254], [6.224685, 3.026712, 17.885064], [7.604943, 5.413324, 18.436759], [6.226311, -0.639984, 19.109546], [7.613316, 1.682329, 19.873402], [6.229509, 3.995579, 20.422458], [7.602333, 6.318034, 21.07802], [6.238149, 1.136443, 0.293921], [7.620047, 3.436899, 0.982664], [6.242579, 5.737696, 1.526833], [7.61555, 8.077088, 2.283807], [6.251331, 2.081635, 2.957517], [7.615109, 4.431317, 3.54669], [6.235956, 6.674809, 4.148729], [7.6059, 2.58151, 5.339307], [7.604226, 7.166387, 15.622048], [6.224912, 1.239956, 15.052101], [7.607611, 3.479657, 14.362709], [6.223105, 5.807544, 13.647458], [7.605955, -0.162056, 13.054271], [6.224248, 2.132035, 12.430257], [7.604149, 4.428523, 11.743462], [6.221903, 6.7244, 11.09828], [7.607231, 0.749128, 10.47988], [6.224978, 3.056553, 9.83359], [7.610859, 5.346939, 9.127482], [6.221512, 7.621451, 8.549943], [7.618569, 1.696848, 7.928257], [6.234504, 3.991552, 7.202459], [7.616337, 6.198829, 6.464484], [6.310054, 0.283095, 6.072507], [4.84091, 0.50164, 4.224377]]}}, {"cell": "Σ9(221) tilt boundary with one Ge", "site": "in place of one Pd, 0.2 Å from site 2, with like sites only 2.76 Å apart, 10 neighbours at 2.42–2.92 Å and the next at 3.63", "energy_from_the_grain_eV": -0.353, "k_mesh": [4, 4, 2], "energy_eV": -667942.3947641235, "stress_GPa": [[1.4123, -0.0, 0.0], [-0.0, 0.5954, -0.3229], [0.0, -0.3229, -0.3657]], "total_site_moment_bohr_magnetons": 0.0, "start_made_by": "relaxation in the learned potential PET-OMat", "start_angstrom": {"symbols": ["Pd", "Pd", "Pd", "Pd", "Pd", "Pd", "Pd", "Pd", "Pd", "Pd", "Pd", "Pd", "Pd", "Pd", "Pd", "Pd", "Pd", "Pd", "Pd", "Pd", "Pd", "Pd", "Pd", "Pd", "Pd", "Pd", "Pd", "Pd", "Pd", "Pd", "Pd", "Pd", "Pd", "Pd", "Pd", "Pd", "Pd", "Pd", "Pd", "Pd", "Pd", "Pd", "Pd", "Pd", "Pd", "Pd", "Pd", "Pd", "Pd", "Pd", "Pd", "Pd", "Pd", "Pd", "Pd", "Pd", "Pd", "Pd", "Pd", "Pd", "Pd", "Pd", "Pd", "Pd", "Pd", "Pd", "Pd", "Pd", "Pd", "Pd", "Pd", "Pd", "Pd", "Pd", "Pd", "Pd", "Pd", "Ge", "Pd", "Pd", "Pd", "Pd", "Pd", "Pd", "Pd", "Pd", "Pd", "Pd", "Pd", "Pd", "Pd", "Pd", "Pd", "Pd", "Pd", "Pd"], "cell": [[8.290332, 0.0, 0.0], [0.0, 8.290332, 0.0], [0.0, -0.829033, 21.45435]], "positions": [[0.692829, 4.898655, 16.179158], [2.074461, 0.788016, 17.337306], [0.693708, 3.025465, 17.946595], [2.075969, 5.398764, 18.464436], [0.694518, -0.645835, 19.161636], [2.078958, 1.632049, 19.909087], [0.691799, 3.971295, 20.49547], [2.079585, 6.289709, 21.094506], [0.696006, 1.081359, 0.421604], [2.082738, 3.36908, 0.99971], [0.693769, 5.742034, 1.574872], [2.083897, 8.001972, 2.355979], [0.707519, 1.942425, 3.098094], [2.045488, 4.339322, 3.495415], [0.682015, 6.525703, 4.190242], [2.092725, 2.63584, 5.369814], [2.077331, 7.168729, 15.619928], [0.694828, 1.255192, 15.040844], [2.0764, 3.497426, 14.341452], [0.69572, 5.822648, 13.63591], [2.077484, -0.135683, 13.044751], [0.694977, 2.15618, 12.381396], [2.075582, 4.454915, 11.705552], [0.695002, 6.783938, 11.065853], [2.077505, 0.783458, 10.42732], [0.691715, 3.087905, 9.759966], [2.076042, 5.411555, 9.122117], [0.695559, 7.723662, 8.433158], [2.079979, 1.704073, 7.838728], [0.700347, 4.076221, 7.160887], [2.077735, 6.320227, 6.488821], [0.670629, 0.38571, 5.733736], [3.459658, 4.900434, 16.175854], [4.844856, 0.788016, 17.337306], [3.459658, 3.024435, 17.931223], [4.843347, 5.398764, 18.464436], [3.459658, -0.650728, 19.143754], [4.840358, 1.632049, 19.909087], [3.459658, 3.975902, 20.470827], [4.839732, 6.289709, 21.094506], [3.459658, 1.069466, 0.402544], [4.836579, 3.36908, 0.99971], [3.459658, 5.723557, 1.567895], [4.83542, 8.001972, 2.355979], [3.459658, 1.9613, 3.077074], [4.873828, 4.339322, 3.495415], [3.459658, 6.546441, 4.176698], [4.826592, 2.63584, 5.369814], [4.841985, 7.168729, 15.619928], [3.459658, 1.256035, 15.045282], [4.842916, 3.497426, 14.341452], [3.459658, 5.820852, 13.638784], [4.841833, -0.135683, 13.044751], [3.459658, 2.155233, 12.391505], [4.843734, 4.454915, 11.705552], [3.459658, 6.778282, 11.076316], [4.841812, 0.783458, 10.42732], [3.459658, 3.090752, 9.780081], [4.843274, 5.411555, 9.122117], [3.459658, 7.699426, 8.455967], [4.839337, 1.704073, 7.838728], [3.459658, 4.066003, 7.177472], [4.841581, 6.320227, 6.488821], [3.459658, 0.327163, 5.792047], [6.226487, 4.898655, 16.179158], [7.604824, 0.786552, 17.342034], [6.225608, 3.025465, 17.946595], [7.604824, 5.395934, 18.477547], [6.224799, -0.645835, 19.161636], [7.604824, 1.640859, 19.940135], [6.227517, 3.971295, 20.49547], [7.604824, 6.302, 21.107277], [6.223311, 1.081359, 0.421604], [7.604824, 3.383383, 1.121924], [6.225547, 5.742034, 1.574872], [7.604824, 8.020565, 2.377378], [6.211797, 1.942425, 3.098094], [7.604824, 4.470422, 3.405078], [6.237302, 6.525703, 4.190242], [7.604824, 2.849927, 5.21483], [7.604824, 7.173073, 15.61487], [6.224489, 1.255192, 15.040844], [7.604824, 3.498437, 14.336549], [6.223596, 5.822648, 13.63591], [7.604824, -0.133622, 13.035991], [6.224339, 2.15618, 12.381396], [7.604824, 4.457461, 11.698584], [6.224314, 6.783938, 11.065853], [7.604824, 0.789396, 10.406508], [6.227602, 3.087905, 9.759966], [7.604824, 5.415462, 9.114447], [6.223757, 7.723662, 8.433158], [7.604824, 1.740594, 7.759145], [6.218969, 4.076221, 7.160887], [7.604824, 6.348485, 6.510744], [6.248688, 0.38571, 5.733736]]}, "relaxed_by_dft_angstrom": {"symbols": ["Pd", "Pd", "Pd", "Pd", "Pd", "Pd", "Pd", "Pd", "Pd", "Pd", "Pd", "Pd", "Pd", "Pd", "Pd", "Pd", "Pd", "Pd", "Pd", "Pd", "Pd", "Pd", "Pd", "Pd", "Pd", "Pd", "Pd", "Pd", "Pd", "Pd", "Pd", "Pd", "Pd", "Pd", "Pd", "Pd", "Pd", "Pd", "Pd", "Pd", "Pd", "Pd", "Pd", "Pd", "Pd", "Pd", "Pd", "Pd", "Pd", "Pd", "Pd", "Pd", "Pd", "Pd", "Pd", "Pd", "Pd", "Pd", "Pd", "Pd", "Pd", "Pd", "Pd", "Pd", "Pd", "Pd", "Pd", "Pd", "Pd", "Pd", "Pd", "Pd", "Pd", "Pd", "Pd", "Pd", "Pd", "Ge", "Pd", "Pd", "Pd", "Pd", "Pd", "Pd", "Pd", "Pd", "Pd", "Pd", "Pd", "Pd", "Pd", "Pd", "Pd", "Pd", "Pd", "Pd"], "cell": [[8.290332, 0.0, 0.0], [0.0, 8.290332, 0.0], [0.0, -0.829033, 21.45435]], "positions": [[0.692026, 4.903981, 16.181441], [2.074883, 0.76915, 17.341828], [0.69506, 3.013705, 17.937364], [2.076758, 5.386745, 18.465827], [0.694199, -0.654927, 19.165856], [2.078307, 1.628958, 19.910923], [0.690863, 3.964967, 20.492948], [2.07973, 6.283769, 21.096187], [0.694849, 1.081372, 0.417732], [2.084823, 3.366145, 1.003591], [0.695068, 5.73834, 1.572501], [2.08371, 8.006427, 2.352468], [0.707575, 1.944722, 3.102158], [2.043068, 4.341857, 3.498995], [0.68259, 6.531963, 4.187035], [2.094198, 2.631408, 5.372357], [2.077191, 7.16731, 15.607855], [0.694487, 1.253191, 15.047546], [2.076202, 3.498851, 14.34701], [0.695467, 5.823887, 13.630003], [2.077065, -0.133717, 13.039918], [0.694385, 2.16117, 12.388135], [2.075147, 4.455336, 11.710613], [0.694191, 6.782237, 11.052935], [2.07818, 0.788299, 10.437032], [0.692151, 3.089901, 9.758703], [2.076621, 5.407891, 9.119307], [0.694363, 7.729092, 8.434369], [2.079342, 1.705161, 7.844035], [0.701935, 4.078683, 7.158447], [2.07748, 6.320935, 6.490237], [0.666915, 0.392217, 5.73753], [3.459658, 4.904585, 16.17828], [4.844433, 0.76915, 17.341828], [3.459658, 3.013897, 17.9242], [4.842558, 5.386745, 18.465827], [3.459658, -0.659537, 19.146743], [4.841009, 1.628958, 19.910923], [3.459658, 3.968352, 20.470456], [4.839586, 6.283769, 21.096187], [3.459658, 1.068377, 0.397206], [4.834494, 3.366145, 1.003591], [3.459658, 5.722191, 1.569466], [4.835606, 8.006427, 2.352468], [3.459658, 1.967395, 3.077859], [4.876248, 4.341857, 3.498995], [3.459658, 6.563195, 4.175087], [4.825118, 2.631408, 5.372357], [4.842125, 7.16731, 15.607855], [3.459658, 1.255563, 15.053846], [4.843114, 3.498851, 14.34701], [3.459658, 5.821565, 13.635139], [4.842251, -0.133717, 13.039918], [3.459658, 2.158377, 12.400546], [4.844169, 4.455336, 11.710613], [3.459658, 6.774533, 11.070497], [4.841136, 0.788299, 10.437032], [3.459658, 3.09078, 9.782269], [4.842695, 5.407891, 9.119307], [3.459658, 7.697909, 8.466095], [4.839974, 1.705161, 7.844035], [3.459658, 4.061247, 7.178998], [4.841836, 6.320935, 6.490237], [3.459658, 0.326245, 5.812619], [6.22729, 4.903981, 16.181441], [7.604824, 0.768104, 17.346019], [6.224256, 3.013705, 17.937364], [7.604824, 5.380024, 18.480734], [6.225117, -0.654927, 19.165856], [7.604824, 1.639855, 19.939307], [6.228453, 3.964967, 20.492948], [7.604824, 6.298576, 21.111414], [6.224468, 1.081372, 0.417732], [7.604824, 3.381781, 1.127913], [6.224248, 5.73834, 1.572501], [7.604824, 8.025922, 2.374622], [6.211741, 1.944722, 3.102158], [7.604824, 4.500597, 3.382844], [6.236726, 6.531963, 4.187035], [7.604824, 2.898934, 5.195022], [7.604824, 7.171384, 15.602956], [6.224829, 1.253191, 15.047546], [7.604824, 3.499975, 14.340624], [6.22385, 5.823887, 13.630003], [7.604824, -0.132037, 13.030857], [6.224931, 2.16117, 12.388135], [7.604824, 4.459269, 11.699772], [6.225125, 6.782237, 11.052935], [7.604824, 0.796338, 10.412555], [6.227166, 3.089901, 9.758703], [7.604824, 5.414887, 9.104047], [6.224953, 7.729092, 8.434369], [7.604824, 1.753988, 7.75706], [6.217382, 4.078683, 7.158447], [7.604824, 6.357169, 6.504224], [6.252402, 0.392217, 5.73753]]}}, {"cell": "clean Σ5(100) twist boundary", "k_mesh": [4, 4, 2], "energy_eV": -698565.9906423743, "stress_GPa": [[2.1605, 0.0, -0.0], [0.0, 2.1605, -0.0], [-0.0, -0.0, -0.3227]], "total_site_moment_bohr_magnetons": 0.0, "start_made_by": "relaxation in the learned potential PET-OMat", "start_angstrom": {"symbols": ["Pd", "Pd", "Pd", "Pd", "Pd", "Pd", "Pd", "Pd", "Pd", "Pd", "Pd", "Pd", "Pd", "Pd", "Pd", "Pd", "Pd", "Pd", "Pd", "Pd", "Pd", "Pd", "Pd", "Pd", "Pd", "Pd", "Pd", "Pd", "Pd", "Pd", "Pd", "Pd", "Pd", "Pd", "Pd", "Pd", "Pd", "Pd", "Pd", "Pd", "Pd", "Pd", "Pd", "Pd", "Pd", "Pd", "Pd", "Pd", "Pd", "Pd", "Pd", "Pd", "Pd", "Pd", "Pd", "Pd", "Pd", "Pd", "Pd", "Pd", "Pd", "Pd", "Pd", "Pd", "Pd", "Pd", "Pd", "Pd", "Pd", "Pd", "Pd", "Pd", "Pd", "Pd", "Pd", "Pd", "Pd", "Pd", "Pd", "Pd", "Pd", "Pd", "Pd", "Pd", "Pd", "Pd", "Pd", "Pd", "Pd", "Pd", "Pd", "Pd", "Pd", "Pd", "Pd", "Pd", "Pd", "Pd", "Pd", "Pd"], "cell": [[8.290332, -2.763444, 0.0], [2.763444, 8.290332, 0.0], [0.0, 0.0, 20.149965]], "positions": [[8.56476, 2.975949, 16.29639], [3.108449, 2.921573, 16.29639], [2.983496, 5.668816, 16.29639], [0.290629, 0.087552, 16.29639], [8.57286, 0.150028, 16.052648], [9.954582, 4.295194, 18.255777], [4.441888, 4.322598, 18.193083], [7.218542, 1.517556, 18.193083], [1.636847, 1.545944, 18.193083], [1.650056, 4.267791, 18.193083], [0.291042, 0.158407, 0.010565], [8.57286, 0.150028, 0.010565], [8.564347, 2.905094, 0.010565], [3.037594, 2.921986, 0.010565], [3.054351, 5.668403, 0.010565], [1.636847, 1.545944, 1.978013], [1.650056, 4.267791, 1.978013], [9.954582, 4.295194, 1.915319], [4.441888, 4.322598, 1.978013], [7.218542, 1.517556, 1.978013], [3.108449, 2.921573, 3.874706], [2.983496, 5.668816, 3.874706], [5.817517, 2.850996, 3.874706], [8.57286, 0.150028, 4.118448], [8.56476, 2.975949, 3.874706], [8.25255, 2.039318, 13.949689], [2.171818, 3.233783, 13.949689], [9.954582, 4.295194, 14.193431], [6.683571, -0.170282, 13.949689], [0.602839, 1.024183, 13.949689], [1.945682, 5.154667, 12.052995], [4.146263, 3.435722, 12.052995], [6.331666, 1.813182, 12.052995], [8.57286, 0.150028, 11.990302], [8.050611, 4.013763, 12.052995], [6.626639, -0.1281, 10.085548], [0.560657, 0.967251, 10.085548], [8.294732, 2.09625, 10.085548], [2.22875, 3.191601, 10.085548], [9.954582, 4.295194, 10.085548], [8.57286, 0.150028, 8.180794], [2.523723, 1.250319, 8.118101], [1.945682, 5.154667, 8.118101], [4.146263, 3.435722, 8.118101], [6.331666, 1.813182, 8.118101], [2.171818, 3.233783, 6.221407], [9.954582, 4.295194, 5.977665], [6.683571, -0.170282, 6.221407], [0.602839, 1.024183, 6.221407], [8.25255, 2.039318, 6.221407], [3.037872, 0.212505, 16.29639], [8.635337, 5.685017, 16.29639], [5.74694, 0.141928, 16.29639], [5.817517, 2.850996, 16.29639], [5.809416, 5.676916, 16.052648], [4.427694, 1.53175, 18.255777], [7.205332, -1.20429, 18.193083], [4.455098, 7.044445, 18.193083], [7.163735, 4.309388, 18.193083], [4.4135, -1.259097, 18.193083], [5.81793, 2.921851, 0.010565], [5.809416, 5.676916, 0.010565], [3.037459, 0.14165, 0.010565], [8.564482, 5.68543, 0.010565], [5.817795, 0.141515, 0.010565], [7.163735, 4.309388, 1.978013], [4.4135, -1.259097, 1.978013], [4.427694, 1.53175, 1.915319], [7.205332, -1.20429, 1.978013], [4.455098, 7.044445, 1.978013], [8.635337, 5.685017, 3.874706], [5.74694, 0.141928, 3.874706], [0.290629, 0.087552, 3.874706], [5.809416, 5.676916, 4.118448], [3.037872, 0.212505, 3.874706], [2.725662, -0.724126, 13.949689], [7.698706, 5.997227, 13.949689], [4.427694, 1.53175, 14.193431], [3.920127, 5.356606, 13.949689], [6.129727, 3.787627, 13.949689], [4.709126, -0.372221, 12.052995], [6.909707, -2.091166, 12.052995], [3.568222, 7.34007, 12.052995], [5.809416, 5.676916, 11.990302], [2.523723, 1.250319, 12.052995], [3.863195, 5.398788, 10.085548], [6.087545, 3.730695, 10.085548], [2.767844, -0.667194, 10.085548], [7.755638, 5.955045, 10.085548], [4.427694, 1.53175, 10.085548], [5.809416, 5.676916, 8.180794], [8.050611, 4.013763, 8.118101], [4.709126, -0.372221, 8.118101], [6.909707, -2.091166, 8.118101], [3.568222, 7.34007, 8.118101], [7.698706, 5.997227, 6.221407], [4.427694, 1.53175, 5.977665], [3.920127, 5.356606, 6.221407], [6.129727, 3.787627, 6.221407], [2.725662, -0.724126, 6.221407]]}, "relaxed_by_dft_angstrom": {"symbols": ["Pd", "Pd", "Pd", "Pd", "Pd", "Pd", "Pd", "Pd", "Pd", "Pd", "Pd", "Pd", "Pd", "Pd", "Pd", "Pd", "Pd", "Pd", "Pd", "Pd", "Pd", "Pd", "Pd", "Pd", "Pd", "Pd", "Pd", "Pd", "Pd", "Pd", "Pd", "Pd", "Pd", "Pd", "Pd", "Pd", "Pd", "Pd", "Pd", "Pd", "Pd", "Pd", "Pd", "Pd", "Pd", "Pd", "Pd", "Pd", "Pd", "Pd", "Pd", "Pd", "Pd", "Pd", "Pd", "Pd", "Pd", "Pd", "Pd", "Pd", "Pd", "Pd", "Pd", "Pd", "Pd", "Pd", "Pd", "Pd", "Pd", "Pd", "Pd", "Pd", "Pd", "Pd", "Pd", "Pd", "Pd", "Pd", "Pd", "Pd", "Pd", "Pd", "Pd", "Pd", "Pd", "Pd", "Pd", "Pd", "Pd", "Pd", "Pd", "Pd", "Pd", "Pd", "Pd", "Pd", "Pd", "Pd", "Pd", "Pd"], "cell": [[8.290332, -2.763444, 0.0], [2.763444, 8.290332, 0.0], [0.0, 0.0, 20.149965]], "positions": [[8.561936, 2.984952, 16.293233], [3.117452, 2.924397, 16.293233], [2.974493, 5.665992, 16.293233], [0.293453, 0.078549, 16.293233], [8.57286, 0.150028, 16.050389], [9.954582, 4.295194, 18.257148], [4.439693, 4.324836, 18.194437], [7.22078, 1.519752, 18.194437], [1.634609, 1.543749, 18.194437], [1.652252, 4.265553, 18.194437], [0.287101, 0.160391, 0.010565], [8.57286, 0.150028, 0.010565], [8.568288, 2.90311, 0.010565], [3.03561, 2.918045, 0.010565], [3.056334, 5.672344, 0.010565], [1.634609, 1.543749, 1.976659], [1.652252, 4.265553, 1.976659], [9.954582, 4.295194, 1.913948], [4.439693, 4.324836, 1.976659], [7.22078, 1.519752, 1.976659], [3.117452, 2.924397, 3.877863], [2.974493, 5.665992, 3.877863], [5.820341, 2.841993, 3.877863], [8.57286, 0.150028, 4.120707], [8.561936, 2.984952, 3.877863], [8.244889, 2.03381, 13.952845], [2.16631, 3.241444, 13.952845], [9.954582, 4.295194, 14.19569], [6.689079, -0.177943, 13.952845], [0.6105, 1.029691, 13.952845], [1.948781, 5.15514, 12.051642], [4.143164, 3.435249, 12.051642], [6.331193, 1.816281, 12.051642], [8.57286, 0.150028, 11.988931], [8.051084, 4.010664, 12.051642], [6.627417, -0.123757, 10.085548], [0.556313, 0.968029, 10.085548], [8.299075, 2.095472, 10.085548], [2.227972, 3.187257, 10.085548], [9.954582, 4.295194, 10.085548], [8.57286, 0.150028, 8.182165], [2.524196, 1.24722, 8.119454], [1.948781, 5.15514, 8.119454], [4.143164, 3.435249, 8.119454], [6.331193, 1.816281, 8.119454], [2.16631, 3.241444, 6.21825], [9.954582, 4.295194, 5.975406], [6.689079, -0.177943, 6.21825], [0.6105, 1.029691, 6.21825], [8.244889, 2.03381, 6.21825], [3.035048, 0.221508, 16.293233], [8.64434, 5.687841, 16.293233], [5.737937, 0.139104, 16.293233], [5.820341, 2.841993, 16.293233], [5.809416, 5.676916, 16.050389], [4.427694, 1.53175, 18.257148], [7.203137, -1.202052, 18.194437], [4.457336, 7.04664, 18.194437], [7.161497, 4.307193, 18.194437], [4.415696, -1.261335, 18.194437], [5.813989, 2.923835, 0.010565], [5.809416, 5.676916, 0.010565], [3.0414, 0.139666, 0.010565], [8.562498, 5.681489, 0.010565], [5.819778, 0.145456, 0.010565], [7.161497, 4.307193, 1.976659], [4.415696, -1.261335, 1.976659], [4.427694, 1.53175, 1.913948], [7.203137, -1.202052, 1.976659], [4.457336, 7.04664, 1.976659], [8.64434, 5.687841, 3.877863], [5.737937, 0.139104, 3.877863], [0.293453, 0.078549, 3.877863], [5.809416, 5.676916, 4.120707], [3.035048, 0.221508, 3.877863], [2.718001, -0.729634, 13.952845], [7.693198, 6.004888, 13.952845], [4.427694, 1.53175, 14.19569], [3.925635, 5.348945, 13.952845], [6.137388, 3.793135, 13.952845], [4.712225, -0.371748, 12.051642], [6.906608, -2.091639, 12.051642], [3.567749, 7.343169, 12.051642], [5.809416, 5.676916, 11.988931], [2.524196, 1.24722, 12.051642], [3.863973, 5.403131, 10.085548], [6.083201, 3.731473, 10.085548], [2.772187, -0.667972, 10.085548], [7.75486, 5.950701, 10.085548], [4.427694, 1.53175, 10.085548], [5.809416, 5.676916, 8.182165], [8.051084, 4.010664, 8.119454], [4.712225, -0.371748, 8.119454], [6.906608, -2.091639, 8.119454], [3.567749, 7.343169, 8.119454], [7.693198, 6.004888, 6.21825], [4.427694, 1.53175, 5.975406], [3.925635, 5.348945, 6.21825], [6.137388, 3.793135, 6.21825], [2.718001, -0.729634, 6.21825]]}}, {"cell": "Σ5(100) twist boundary with one Ge", "site": "in place of one Pd, 0.4 Å from site 1, with like sites only 2.55 Å apart, 9 neighbours at 2.41–2.64 Å and the next at 3.42", "energy_from_the_grain_eV": -0.574, "k_mesh": [4, 4, 2], "energy_eV": -695885.4115624236, "stress_GPa": [[2.3479, -0.0173, 0.6301], [-0.0173, 2.3247, -0.1749], [0.6301, -0.1749, -0.1588]], "total_site_moment_bohr_magnetons": 0.0, "start_made_by": "relaxation in the learned potential PET-OMat", "start_angstrom": {"symbols": ["Pd", "Pd", "Pd", "Pd", "Pd", "Pd", "Pd", "Pd", "Pd", "Pd", "Pd", "Pd", "Pd", "Pd", "Pd", "Pd", "Pd", "Pd", "Pd", "Pd", "Pd", "Pd", "Pd", "Pd", "Pd", "Pd", "Pd", "Pd", "Pd", "Pd", "Pd", "Pd", "Pd", "Pd", "Pd", "Pd", "Pd", "Pd", "Pd", "Pd", "Pd", "Pd", "Pd", "Pd", "Pd", "Pd", "Pd", "Pd", "Pd", "Pd", "Pd", "Ge", "Pd", "Pd", "Pd", "Pd", "Pd", "Pd", "Pd", "Pd", "Pd", "Pd", "Pd", "Pd", "Pd", "Pd", "Pd", "Pd", "Pd", "Pd", "Pd", "Pd", "Pd", "Pd", "Pd", "Pd", "Pd", "Pd", "Pd", "Pd", "Pd", "Pd", "Pd", "Pd", "Pd", "Pd", "Pd", "Pd", "Pd", "Pd", "Pd", "Pd", "Pd", "Pd", "Pd", "Pd", "Pd", "Pd", "Pd", "Pd"], "cell": [[8.290332, -2.763444, 0.0], [2.763444, 8.290332, 0.0], [0.0, 0.0, 20.149965]], "positions": [[8.355126, 3.272703, 16.152517], [2.943957, 2.970407, 16.335053], [2.837682, 5.685401, 16.247175], [-0.081273, 0.140413, 16.260493], [8.472447, 0.210477, 16.079767], [9.774172, 4.330828, 18.26142], [4.27122, 4.378321, 18.194913], [7.058723, 1.5735, 18.12186], [1.441401, 1.580094, 18.187971], [1.460379, 4.348843, 18.162036], [0.117196, 0.203978, 0.013739], [8.407639, 0.211791, -0.001055], [8.402503, 2.937961, 0.015088], [2.870864, 2.959918, -0.004878], [2.894217, 5.7146, 0.005504], [1.481429, 1.586593, 1.967854], [1.500321, 4.320667, 1.98399], [9.81216, 4.320734, 1.922656], [4.282828, 4.362904, 1.96966], [7.071017, 1.558542, 1.99526], [2.97517, 2.958346, 3.854746], [2.858276, 5.684875, 3.914706], [5.650322, 2.885709, 3.87058], [8.491348, 0.183723, 4.104223], [8.401658, 3.042476, 3.918278], [8.47293, 1.974829, 13.93993], [2.356699, 3.207882, 13.907822], [10.13914, 4.231383, 14.094075], [6.873346, -0.191943, 13.95956], [0.859294, 0.993869, 14.026707], [2.129486, 5.111823, 12.023006], [4.340656, 3.409611, 12.052002], [6.505713, 1.775435, 12.065859], [8.743724, 0.088673, 11.989788], [8.211535, 3.983548, 12.064307], [6.79092, -0.172957, 10.102264], [0.726691, 0.919243, 10.091741], [8.455318, 2.04965, 10.091018], [2.396139, 3.145273, 10.088035], [10.121389, 4.266374, 10.100392], [8.709743, 0.101913, 8.188233], [2.672795, 1.204392, 8.139893], [2.104369, 5.124564, 8.145092], [4.310714, 3.406614, 8.123815], [6.481282, 1.781831, 8.116532], [2.306157, 3.210331, 6.264374], [10.038148, 4.284789, 6.004197], [6.798053, -0.205486, 6.198771], [0.779579, 1.001977, 6.182381], [8.414271, 1.988582, 6.241961], [2.771324, 0.310905, 16.230831], [8.413684, 5.775557, 16.541757], [5.549333, 0.061081, 16.199809], [5.603556, 2.873696, 16.29249], [5.780317, 5.709599, 16.079011], [4.267526, 1.544442, 18.228813], [6.99984, -1.140109, 18.206513], [4.25515, 7.106041, 18.148628], [6.991821, 4.34267, 18.222516], [4.206288, -1.20069, 18.202451], [5.645741, 2.946655, 0.004846], [5.629445, 5.725859, 0.018454], [2.86055, 0.189521, 0.007422], [8.391681, 5.726849, 0.035192], [5.651596, 0.199341, 0.013441], [7.008416, 4.334062, 1.967511], [4.249744, -1.205419, 1.982742], [4.27367, 1.558588, 1.923125], [7.047929, -1.150107, 1.968455], [4.301488, 7.087807, 1.993924], [8.499425, 5.721063, 3.841811], [5.61627, 0.156716, 3.913165], [0.120932, 0.127797, 3.870344], [5.725421, 5.707174, 4.101164], [2.869765, 0.280709, 3.91587], [2.96151, -0.803223, 13.945552], [7.962824, 5.932281, 14.174625], [4.538935, 1.513009, 14.155421], [4.085921, 5.303235, 13.989503], [6.345356, 3.737652, 14.003642], [4.910524, -0.451931, 12.082272], [7.09299, -2.135791, 12.089864], [3.767791, 7.303617, 12.068965], [6.007548, 5.62406, 12.03385], [2.707001, 1.194828, 12.041687], [4.0387, 5.370962, 10.091455], [6.250647, 3.697079, 10.096505], [2.949802, -0.721553, 10.101516], [7.922949, 5.908053, 10.092512], [4.603159, 1.491071, 10.095353], [5.950911, 5.634363, 8.181476], [8.193718, 3.972435, 8.137293], [4.872718, -0.408149, 8.138621], [7.072194, -2.124009, 8.119707], [3.720331, 7.310588, 8.115536], [7.83385, 5.972424, 6.252212], [4.511121, 1.522058, 6.006349], [4.032678, 5.321499, 6.202105], [6.304369, 3.764092, 6.181031], [2.887129, -0.774792, 6.236501]]}, "relaxed_by_dft_angstrom": {"symbols": ["Pd", "Pd", "Pd", "Pd", "Pd", "Pd", "Pd", "Pd", "Pd", "Pd", "Pd", "Pd", "Pd", "Pd", "Pd", "Pd", "Pd", "Pd", "Pd", "Pd", "Pd", "Pd", "Pd", "Pd", "Pd", "Pd", "Pd", "Pd", "Pd", "Pd", "Pd", "Pd", "Pd", "Pd", "Pd", "Pd", "Pd", "Pd", "Pd", "Pd", "Pd", "Pd", "Pd", "Pd", "Pd", "Pd", "Pd", "Pd", "Pd", "Pd", "Pd", "Ge", "Pd", "Pd", "Pd", "Pd", "Pd", "Pd", "Pd", "Pd", "Pd", "Pd", "Pd", "Pd", "Pd", "Pd", "Pd", "Pd", "Pd", "Pd", "Pd", "Pd", "Pd", "Pd", "Pd", "Pd", "Pd", "Pd", "Pd", "Pd", "Pd", "Pd", "Pd", "Pd", "Pd", "Pd", "Pd", "Pd", "Pd", "Pd", "Pd", "Pd", "Pd", "Pd", "Pd", "Pd", "Pd", "Pd", "Pd", "Pd"], "cell": [[8.290332, -2.763444, 0.0], [2.763444, 8.290332, 0.0], [0.0, 0.0, 20.149965]], "positions": [[8.364476, 3.27624, 16.151098], [2.951705, 2.970707, 16.334693], [2.845269, 5.686315, 16.245322], [-0.120085, 0.158072, 16.247435], [8.491477, 0.214836, 16.070446], [9.775692, 4.333146, 18.254637], [4.277755, 4.379937, 18.192693], [7.063154, 1.569297, 18.119048], [1.439069, 1.583662, 18.183131], [1.464034, 4.351213, 18.160082], [0.118041, 0.204441, 0.012081], [8.409586, 0.212939, -0.002301], [8.404869, 2.938386, 0.014206], [2.874878, 2.961871, -0.006649], [2.899267, 5.714237, 0.002677], [1.482169, 1.588818, 1.968063], [1.504485, 4.322854, 1.983131], [9.816298, 4.32167, 1.919302], [4.28986, 4.362008, 1.970136], [7.072629, 1.554987, 1.996885], [2.982441, 2.957833, 3.853908], [2.865517, 5.687686, 3.914399], [5.655108, 2.887084, 3.872055], [8.503086, 0.180309, 4.105688], [8.407587, 3.039255, 3.914195], [8.471717, 1.99107, 13.934745], [2.340592, 3.206913, 13.908821], [10.148549, 4.221557, 14.07708], [6.872461, -0.18482, 13.961846], [0.861331, 0.978225, 14.020947], [2.123742, 5.112504, 12.020426], [4.336048, 3.412234, 12.057629], [6.498943, 1.776886, 12.073146], [8.739545, 0.092003, 11.993051], [8.208578, 3.988694, 12.061932], [6.788376, -0.174709, 10.105208], [0.730076, 0.918756, 10.094053], [8.446736, 2.049243, 10.091923], [2.393498, 3.148628, 10.090207], [10.119377, 4.266224, 10.099572], [8.708312, 0.101859, 8.188586], [2.67195, 1.205792, 8.141863], [2.09833, 5.125653, 8.143614], [4.308587, 3.408819, 8.124262], [6.477042, 1.779004, 8.116218], [2.300541, 3.208727, 6.264256], [10.025909, 4.286897, 6.003873], [6.793555, -0.207663, 6.199067], [0.777331, 0.998087, 6.187501], [8.411937, 1.989597, 6.240776], [2.753363, 0.315263, 16.224487], [8.384746, 5.771372, 16.568893], [5.553415, 0.051791, 16.1989], [5.610087, 2.869824, 16.292935], [5.788342, 5.705949, 16.082578], [4.26872, 1.544154, 18.224606], [6.997616, -1.141926, 18.200848], [4.248874, 7.110858, 18.138456], [6.998777, 4.342256, 18.220925], [4.200764, -1.196322, 18.198927], [5.649817, 2.942707, 0.00363], [5.631673, 5.726096, 0.016505], [2.854909, 0.191321, 0.006245], [8.393822, 5.728988, 0.032635], [5.650088, 0.196739, 0.011506], [7.013242, 4.333308, 1.964514], [4.249246, -1.205373, 1.982303], [4.273664, 1.556506, 1.924205], [7.048882, -1.15023, 1.966298], [4.302526, 7.087025, 1.997263], [8.503538, 5.715289, 3.84095], [5.620031, 0.153653, 3.912126], [0.119305, 0.135131, 3.871373], [5.738271, 5.700937, 4.102565], [2.869857, 0.279524, 3.916505], [2.984936, -0.814321, 13.949206], [7.990871, 5.919285, 14.194931], [4.523462, 1.514393, 14.160457], [4.082323, 5.307484, 13.987735], [6.338104, 3.746693, 14.003199], [4.913051, -0.453425, 12.089615], [7.100148, -2.135574, 12.093388], [3.774581, 7.297959, 12.06891], [6.010494, 5.623874, 12.036116], [2.706553, 1.193976, 12.046147], [4.036494, 5.370428, 10.091567], [6.248095, 3.698412, 10.098331], [2.950446, -0.722895, 10.103975], [7.923968, 5.911678, 10.0969], [4.601645, 1.491851, 10.099683], [5.950033, 5.636363, 8.182887], [8.188668, 3.973504, 8.138669], [4.870651, -0.407846, 8.139477], [7.071768, -2.123682, 8.120843], [3.718469, 7.30803, 8.115449], [7.828468, 5.969928, 6.252847], [4.499657, 1.521304, 6.005702], [4.028078, 5.322935, 6.202945], [6.298845, 3.761724, 6.185946], [2.889651, -0.775232, 6.237084]]}}, {"cell": "Σ5(100) twist boundary with one Ge", "site": "interstitial, with the grains slid, 10 neighbours at 2.38–3.07 Å and the next at 4.09", "energy_from_the_grain_eV": -0.397, "k_mesh": [4, 4, 2], "energy_eV": -702870.9047090983, "stress_GPa": [[0.379, -0.0095, 0.4644], [-0.0095, 0.3591, -0.1618], [0.4644, -0.1618, -1.8802]], "total_site_moment_bohr_magnetons": 0.0, "start_made_by": "relaxation in the learned potential PET-OMat", "start_angstrom": {"symbols": ["Pd", "Pd", "Pd", "Pd", "Pd", "Pd", "Pd", "Pd", "Pd", "Pd", "Pd", "Pd", "Pd", "Pd", "Pd", "Pd", "Pd", "Pd", "Pd", "Pd", "Pd", "Pd", "Pd", "Pd", "Pd", "Pd", "Pd", "Pd", "Pd", "Pd", "Pd", "Pd", "Pd", "Pd", "Pd", "Pd", "Pd", "Pd", "Pd", "Pd", "Pd", "Pd", "Pd", "Pd", "Pd", "Pd", "Pd", "Pd", "Pd", "Pd", "Pd", "Pd", "Pd", "Pd", "Pd", "Pd", "Pd", "Pd", "Pd", "Pd", "Pd", "Pd", "Pd", "Pd", "Pd", "Pd", "Pd", "Pd", "Pd", "Pd", "Pd", "Pd", "Pd", "Pd", "Pd", "Pd", "Pd", "Pd", "Pd", "Pd", "Pd", "Pd", "Pd", "Pd", "Pd", "Pd", "Pd", "Pd", "Pd", "Pd", "Pd", "Pd", "Pd", "Pd", "Pd", "Pd", "Pd", "Pd", "Pd", "Pd", "Ge"], "cell": [[8.290332, -2.763444, 0.0], [2.763444, 8.290332, 0.0], [0.0, 0.0, 20.149965]], "positions": [[8.343076, 3.140929, 16.271235], [2.778299, 3.031566, 16.36443], [2.779321, 5.724382, 16.244717], [-0.073169, 0.175776, 16.281167], [8.414111, 0.166048, 16.175147], [9.693667, 4.378504, 18.280123], [4.121718, 4.454098, 18.282646], [6.905292, 1.617418, 18.161081], [1.351568, 1.612081, 18.25146], [1.36153, 4.391644, 18.235442], [0.003981, 0.249391, 0.046194], [8.277712, 0.256715, 0.019215], [8.276458, 2.993826, 0.02158], [2.746811, 3.011315, 0.0408], [2.761537, 5.786695, 0.056094], [1.364751, 1.621749, 1.971265], [1.354256, 4.38842, 1.98454], [9.684141, 4.371131, 1.946977], [4.158171, 4.418696, 1.968128], [6.936386, 1.618325, 2.005129], [2.824736, 3.017609, 3.814704], [2.756175, 5.714136, 3.928896], [5.48749, 2.944013, 3.881787], [8.387675, 0.235363, 4.036792], [8.259868, 3.115128, 3.952979], [8.784466, 2.017714, 13.884993], [2.500352, 3.134034, 13.864651], [10.221956, 4.322971, 14.070159], [6.959701, -0.462629, 13.969122], [1.006682, 0.923816, 14.020535], [2.274169, 5.074419, 11.941021], [4.446922, 3.365107, 11.997172], [6.636802, 1.708707, 12.09051], [8.860224, 0.038792, 11.976194], [8.32006, 3.926631, 11.975837], [6.911981, -0.2039, 10.068831], [0.836971, 0.880597, 10.035885], [8.568379, 1.989161, 10.067135], [2.508386, 3.093732, 10.040808], [10.245417, 4.210194, 10.027725], [8.817016, 0.059425, 8.145399], [2.780235, 1.154929, 8.110764], [2.22245, 5.068105, 8.116131], [4.449376, 3.359919, 8.097737], [6.610708, 1.731388, 8.076472], [2.448407, 3.149754, 6.268967], [10.138472, 4.256005, 6.046839], [6.880142, -0.257774, 6.156408], [0.918497, 0.967903, 6.127112], [8.564039, 1.922993, 6.199022], [2.662591, 0.36239, 16.214634], [8.318543, 5.756496, 16.361937], [5.369253, 0.091087, 16.276335], [5.379408, 3.122172, 16.356292], [5.595987, 5.838587, 16.158491], [4.120647, 1.612534, 18.263378], [6.903252, -1.124025, 18.23772], [4.152891, 7.162926, 18.204268], [6.88542, 4.402794, 18.257614], [4.094313, -1.146112, 18.2541], [5.524344, 3.001838, 0.017924], [5.514949, 5.78236, 0.052849], [2.753976, 0.234003, 0.045721], [8.284013, 5.77286, 0.040431], [5.534546, 0.248903, 0.01703], [6.89151, 4.373983, 1.963617], [4.130338, -1.138937, 1.986511], [4.166759, 1.605319, 1.936592], [6.923927, -1.099314, 1.963693], [4.176776, 7.147702, 2.025402], [8.35173, 5.780702, 3.815041], [5.525194, 0.188845, 3.925753], [-0.040666, 0.185171, 3.886494], [5.62726, 5.756573, 4.036476], [2.740553, 0.355396, 3.952309], [3.059701, -0.880526, 13.948928], [7.984154, 5.864705, 13.867256], [4.535945, 1.440962, 14.069131], [4.095098, 5.293851, 13.979011], [6.379985, 3.80807, 13.970217], [4.994766, -0.484464, 11.998529], [7.226921, -2.185752, 11.972506], [3.876432, 7.262699, 12.020234], [6.061303, 5.59138, 11.947148], [2.787498, 1.138779, 11.97834], [4.162988, 5.322917, 10.024196], [6.364867, 3.631961, 10.062435], [3.047398, -0.759219, 10.034732], [8.025641, 5.862767, 10.040782], [4.724437, 1.445757, 10.06615], [6.0637, 5.581547, 8.135485], [8.298437, 3.907436, 8.118616], [4.991277, -0.4492, 8.120078], [7.201183, -2.157955, 8.095698], [3.845606, 7.264324, 8.057656], [7.974208, 5.912155, 6.268945], [4.617478, 1.494831, 6.044346], [4.119926, 5.266179, 6.15601], [6.447841, 3.723652, 6.125868], [3.040979, -0.836942, 6.196065], [6.769116, 1.661207, 15.087897]]}, "relaxed_by_dft_angstrom": {"symbols": ["Pd", "Pd", "Pd", "Pd", "Pd", "Pd", "Pd", "Pd", "Pd", "Pd", "Pd", "Pd", "Pd", "Pd", "Pd", "Pd", "Pd", "Pd", "Pd", "Pd", "Pd", "Pd", "Pd", "Pd", "Pd", "Pd", "Pd", "Pd", "Pd", "Pd", "Pd", "Pd", "Pd", "Pd", "Pd", "Pd", "Pd", "Pd", "Pd", "Pd", "Pd", "Pd", "Pd", "Pd", "Pd", "Pd", "Pd", "Pd", "Pd", "Pd", "Pd", "Pd", "Pd", "Pd", "Pd", "Pd", "Pd", "Pd", "Pd", "Pd", "Pd", "Pd", "Pd", "Pd", "Pd", "Pd", "Pd", "Pd", "Pd", "Pd", "Pd", "Pd", "Pd", "Pd", "Pd", "Pd", "Pd", "Pd", "Pd", "Pd", "Pd", "Pd", "Pd", "Pd", "Pd", "Pd", "Pd", "Pd", "Pd", "Pd", "Pd", "Pd", "Pd", "Pd", "Pd", "Pd", "Pd", "Pd", "Pd", "Pd", "Ge"], "cell": [[8.290332, -2.763444, 0.0], [2.763444, 8.290332, 0.0], [0.0, 0.0, 20.149965]], "positions": [[8.340766, 3.127594, 16.277112], [2.770187, 3.031325, 16.369503], [2.777927, 5.727532, 16.245741], [-0.089577, 0.193593, 16.275913], [8.410681, 0.170114, 16.17942], [9.691519, 4.379967, 18.277714], [4.12673, 4.452077, 18.281853], [6.902558, 1.61413, 18.162795], [1.350531, 1.615155, 18.251873], [1.362557, 4.397772, 18.240087], [0.007257, 0.245678, 0.046258], [8.278267, 0.255548, 0.020189], [8.274532, 2.995419, 0.022593], [2.75064, 3.016419, 0.039875], [2.762256, 5.785537, 0.055073], [1.367432, 1.622883, 1.969435], [1.353865, 4.391252, 1.984679], [9.68724, 4.370862, 1.946027], [4.161487, 4.418567, 1.966428], [6.936211, 1.614468, 2.010372], [2.825277, 3.013004, 3.810421], [2.760347, 5.712075, 3.929728], [5.481843, 2.952928, 3.882597], [8.399356, 0.229467, 4.036392], [8.261148, 3.10906, 3.95027], [8.783521, 2.020721, 13.885525], [2.505094, 3.127518, 13.85945], [10.224886, 4.312713, 14.059759], [6.954635, -0.446897, 13.967875], [0.997447, 0.916177, 14.014952], [2.268689, 5.076429, 11.943526], [4.447949, 3.370887, 11.992006], [6.636508, 1.703668, 12.088146], [8.862624, 0.037797, 11.974495], [8.322508, 3.929293, 11.971831], [6.910719, -0.206769, 10.067591], [0.842045, 0.879856, 10.034818], [8.56252, 1.990244, 10.0667], [2.508029, 3.100553, 10.042224], [10.246074, 4.211104, 10.027547], [8.816069, 0.061282, 8.145804], [2.778995, 1.157445, 8.112202], [2.219798, 5.069288, 8.116936], [4.451495, 3.361956, 8.097674], [6.609138, 1.727879, 8.071302], [2.447816, 3.144917, 6.272068], [10.128158, 4.257946, 6.048588], [6.877474, -0.258369, 6.156206], [0.914814, 0.963514, 6.132127], [8.575948, 1.924977, 6.198928], [2.661589, 0.353979, 16.221081], [8.299345, 5.755827, 16.368772], [5.378019, 0.098399, 16.276717], [5.380967, 3.130909, 16.354455], [5.58956, 5.837176, 16.170068], [4.118467, 1.614565, 18.262938], [6.904315, -1.127544, 18.240095], [4.145513, 7.162869, 18.198292], [6.884674, 4.407226, 18.261547], [4.090944, -1.137532, 18.258356], [5.52921, 2.999223, 0.017855], [5.514307, 5.784188, 0.05267], [2.748999, 0.237804, 0.046222], [8.286451, 5.776418, 0.040318], [5.532839, 0.246549, 0.017193], [6.894068, 4.374214, 1.963011], [4.130039, -1.136199, 1.984297], [4.169789, 1.605453, 1.936285], [6.927558, -1.099382, 1.964486], [4.176553, 7.144289, 2.031735], [8.352558, 5.775647, 3.810519], [5.528895, 0.186431, 3.926483], [-0.045552, 0.194047, 3.887665], [5.639148, 5.751151, 4.034794], [2.741937, 0.349102, 3.948396], [3.082219, -0.873829, 13.956254], [7.998948, 5.852303, 13.86059], [4.545653, 1.443693, 14.062024], [4.099745, 5.294082, 13.981478], [6.376192, 3.792574, 13.961149], [4.990201, -0.485997, 11.995996], [7.232943, -2.181087, 11.969265], [3.879633, 7.258158, 12.027892], [6.061437, 5.592613, 11.950187], [2.788372, 1.139364, 11.977972], [4.16049, 5.323126, 10.024694], [6.366531, 3.632188, 10.061436], [3.041408, -0.760297, 10.034373], [8.024526, 5.86746, 10.041597], [4.722628, 1.44457, 10.064215], [6.062347, 5.582713, 8.136097], [8.296923, 3.909552, 8.118919], [4.987956, -0.447909, 8.118019], [7.202794, -2.155708, 8.097954], [3.843966, 7.260771, 8.050601], [7.973186, 5.907347, 6.271651], [4.607014, 1.496142, 6.045229], [4.117137, 5.265244, 6.155174], [6.445246, 3.718796, 6.129586], [3.051824, -0.835101, 6.195004], [6.768267, 1.660186, 15.092596]]}}, {"cell": "Σ5(100) twist boundary with one Ge", "site": "in place of one Pd, 0.0 Å from site 3, with like sites only 2.72 Å apart, 12 neighbours at 2.61–2.89 Å and the next at 3.87", "energy_from_the_grain_eV": -0.066, "k_mesh": [4, 4, 2], "energy_eV": -695884.9035974513, "stress_GPa": [[2.2925, -0.006, -0.0039], [-0.006, 2.2748, -0.0587], [-0.0039, -0.0587, -0.2231]], "total_site_moment_bohr_magnetons": 0.0, "start_made_by": "relaxation in the learned potential PET-OMat", "start_angstrom": {"symbols": ["Pd", "Pd", "Pd", "Pd", "Pd", "Pd", "Pd", "Pd", "Pd", "Pd", "Pd", "Pd", "Pd", "Pd", "Pd", "Pd", "Pd", "Pd", "Pd", "Pd", "Pd", "Pd", "Pd", "Pd", "Pd", "Pd", "Pd", "Pd", "Pd", "Pd", "Pd", "Pd", "Pd", "Pd", "Pd", "Pd", "Pd", "Pd", "Pd", "Pd", "Pd", "Pd", "Pd", "Pd", "Pd", "Pd", "Pd", "Pd", "Pd", "Pd", "Pd", "Pd", "Pd", "Pd", "Pd", "Pd", "Pd", "Pd", "Pd", "Pd", "Pd", "Pd", "Pd", "Pd", "Pd", "Pd", "Pd", "Pd", "Pd", "Pd", "Pd", "Pd", "Pd", "Pd", "Pd", "Pd", "Pd", "Pd", "Pd", "Pd", "Ge", "Pd", "Pd", "Pd", "Pd", "Pd", "Pd", "Pd", "Pd", "Pd", "Pd", "Pd", "Pd", "Pd", "Pd", "Pd", "Pd", "Pd", "Pd", "Pd"], "cell": [[8.290332, -2.763444, 0.0], [2.763444, 8.290332, 0.0], [0.0, 0.0, 20.149965]], "positions": [[8.560885, 2.999769, 16.282698], [3.114256, 2.941483, 16.301353], [2.97873, 5.683064, 16.296061], [0.295028, 0.092374, 16.291436], [8.574462, 0.159652, 16.052096], [9.952745, 4.311774, 18.253305], [4.443064, 4.340627, 18.199301], [7.225842, 1.537353, 18.196908], [1.63464, 1.560557, 18.199628], [1.653469, 4.285, 18.19813], [0.288065, 0.173752, 0.013577], [8.575168, 0.164602, 0.014991], [8.571043, 2.918564, 0.013989], [3.037546, 2.933256, 0.015291], [3.057963, 5.688136, 0.013176], [1.637229, 1.556475, 1.981281], [1.65436, 4.278986, 1.98173], [9.956123, 4.307339, 1.91989], [4.441554, 4.33825, 1.979364], [7.223928, 1.532867, 1.980907], [3.120458, 2.938161, 3.88373], [2.977727, 5.678328, 3.881479], [5.821298, 2.854566, 3.88003], [8.574151, 0.156422, 4.12465], [8.562061, 2.995949, 3.886676], [8.235087, 2.0147, 13.95058], [2.173175, 3.237848, 13.952458], [9.944924, 4.303836, 14.193042], [6.665747, -0.190257, 13.943358], [0.614596, 1.034038, 13.947448], [1.946012, 5.150729, 12.057796], [4.145981, 3.448694, 12.053965], [6.279955, 1.755987, 12.068469], [8.591558, 0.133632, 11.994052], [8.040712, 3.984478, 12.053576], [6.605363, -0.142211, 10.113363], [0.567034, 0.958383, 10.098391], [8.288931, 2.072786, 10.099712], [2.23805, 3.174502, 10.095669], [9.946621, 4.285465, 10.093238], [8.573962, 0.137818, 8.196575], [2.529287, 1.238602, 8.125148], [1.945693, 5.14639, 8.127804], [4.145489, 3.431993, 8.127318], [6.331619, 1.801575, 8.127342], [2.166492, 3.234127, 6.225071], [9.950713, 4.290914, 5.982507], [6.692063, -0.189488, 6.219485], [0.609072, 1.024676, 6.229174], [8.244978, 2.024054, 6.223603], [3.039297, 0.23645, 16.306623], [8.643914, 5.710464, 16.273076], [5.747985, 0.160812, 16.303906], [5.817548, 2.862356, 16.296766], [5.819171, 5.68919, 16.049394], [4.430925, 1.547781, 18.264873], [7.20509, -1.189151, 18.196632], [4.458556, 7.061369, 18.197674], [7.167596, 4.323385, 18.192369], [4.420803, -1.250183, 18.195504], [5.818105, 2.938918, 0.014609], [5.813276, 5.690959, 0.013757], [3.043618, 0.153198, 0.013664], [8.565495, 5.694674, 0.014398], [5.823025, 0.159036, 0.013767], [7.164987, 4.320399, 1.981993], [4.41803, -1.248354, 1.980896], [4.429403, 1.544701, 1.917683], [7.205458, -1.190335, 1.980545], [4.459484, 7.060051, 1.979856], [8.647568, 5.70234, 3.883825], [5.74198, 0.152798, 3.880229], [0.295308, 0.08851, 3.883393], [5.809974, 5.685848, 4.125022], [3.036787, 0.232873, 3.883324], [2.719901, -0.727833, 13.963585], [7.68123, 6.027663, 13.908671], [4.427465, 1.53451, 14.214907], [3.927215, 5.345675, 13.957442], [6.140862, 3.792064, 13.946966], [4.697867, -0.361062, 12.089817], [6.898268, -2.090824, 12.045714], [3.563804, 7.339493, 12.058633], [5.818062, 5.695676, 11.985846], [2.592651, 1.204113, 12.070131], [3.865327, 5.403395, 10.0906], [6.082652, 3.719644, 10.098163], [2.792553, -0.673132, 10.097693], [7.749571, 5.960499, 10.10952], [4.431974, 1.510917, 10.091652], [5.810576, 5.672848, 8.189859], [8.046189, 3.998374, 8.133284], [4.7141, -0.380475, 8.108843], [6.900075, -2.097864, 8.133639], [3.563929, 7.338139, 8.128518], [7.691106, 5.99005, 6.224457], [4.428963, 1.532261, 5.977288], [3.922059, 5.345204, 6.222779], [6.135947, 3.786366, 6.2272], [2.713805, -0.734702, 6.219379]]}, "relaxed_by_dft_angstrom": {"symbols": ["Pd", "Pd", "Pd", "Pd", "Pd", "Pd", "Pd", "Pd", "Pd", "Pd", "Pd", "Pd", "Pd", "Pd", "Pd", "Pd", "Pd", "Pd", "Pd", "Pd", "Pd", "Pd", "Pd", "Pd", "Pd", "Pd", "Pd", "Pd", "Pd", "Pd", "Pd", "Pd", "Pd", "Pd", "Pd", "Pd", "Pd", "Pd", "Pd", "Pd", "Pd", "Pd", "Pd", "Pd", "Pd", "Pd", "Pd", "Pd", "Pd", "Pd", "Pd", "Pd", "Pd", "Pd", "Pd", "Pd", "Pd", "Pd", "Pd", "Pd", "Pd", "Pd", "Pd", "Pd", "Pd", "Pd", "Pd", "Pd", "Pd", "Pd", "Pd", "Pd", "Pd", "Pd", "Pd", "Pd", "Pd", "Pd", "Pd", "Pd", "Ge", "Pd", "Pd", "Pd", "Pd", "Pd", "Pd", "Pd", "Pd", "Pd", "Pd", "Pd", "Pd", "Pd", "Pd", "Pd", "Pd", "Pd", "Pd", "Pd"], "cell": [[8.290332, -2.763444, 0.0], [2.763444, 8.290332, 0.0], [0.0, 0.0, 20.149965]], "positions": [[8.560286, 3.003062, 16.280463], [3.111676, 2.936334, 16.303351], [2.976991, 5.681643, 16.296266], [0.297532, 0.094448, 16.289975], [8.575132, 0.160612, 16.047026], [9.950652, 4.312875, 18.249404], [4.443433, 4.34036, 18.197794], [7.226966, 1.539409, 18.197838], [1.635447, 1.56, 18.199736], [1.652863, 4.284432, 18.195561], [0.287152, 0.173564, 0.012813], [8.57605, 0.166111, 0.014945], [8.571217, 2.920187, 0.013221], [3.038396, 2.933389, 0.015361], [3.057129, 5.687763, 0.012419], [1.637392, 1.556362, 1.980499], [1.654768, 4.279265, 1.98153], [9.955837, 4.307062, 1.919621], [4.442554, 4.338201, 1.979881], [7.224682, 1.533655, 1.981104], [3.119925, 2.93653, 3.88194], [2.97922, 5.679266, 3.881872], [5.821395, 2.854942, 3.880799], [8.577325, 0.154418, 4.122825], [8.563152, 2.994496, 3.88732], [8.237034, 2.015491, 13.949144], [2.177937, 3.236381, 13.952563], [9.942311, 4.309632, 14.189312], [6.651963, -0.184445, 13.939639], [0.601874, 1.034733, 13.94163], [1.945544, 5.151272, 12.059428], [4.147978, 3.456129, 12.055478], [6.268795, 1.73858, 12.073168], [8.59621, 0.134618, 11.998177], [8.038595, 3.97929, 12.05179], [6.606428, -0.146494, 10.111747], [0.570548, 0.960647, 10.103076], [8.287323, 2.067976, 10.102433], [2.241722, 3.172582, 10.099224], [9.942187, 4.288713, 10.09497], [8.580776, 0.135828, 8.194779], [2.531779, 1.239109, 8.123219], [1.945285, 5.146642, 8.129836], [4.149937, 3.433205, 8.131214], [6.334935, 1.796673, 8.127634], [2.17285, 3.233524, 6.225759], [9.951543, 4.291487, 5.985174], [6.695264, -0.192927, 6.218618], [0.614049, 1.023214, 6.226826], [8.24843, 2.022924, 6.224719], [3.043936, 0.2278, 16.312672], [8.642781, 5.714811, 16.266522], [5.756291, 0.164158, 16.31129], [5.818999, 2.866676, 16.296632], [5.819933, 5.689613, 16.046697], [4.431764, 1.549457, 18.264982], [7.207972, -1.189667, 18.196359], [4.455773, 7.059457, 18.197125], [7.167661, 4.325558, 18.191071], [4.42131, -1.249617, 18.195962], [5.81839, 2.938883, 0.015104], [5.813366, 5.690171, 0.012954], [3.042314, 0.152312, 0.012718], [8.565096, 5.695717, 0.013758], [5.822812, 0.158592, 0.014309], [7.16493, 4.320718, 1.982481], [4.416934, -1.248816, 1.981975], [4.429304, 1.543262, 1.918167], [7.204966, -1.189715, 1.979345], [4.459216, 7.059659, 1.979425], [8.647691, 5.701593, 3.883623], [5.744417, 0.152623, 3.880529], [0.293876, 0.089508, 3.881847], [5.810906, 5.683253, 4.127188], [3.03707, 0.231039, 3.883688], [2.721198, -0.71821, 13.962144], [7.675809, 6.03094, 13.899233], [4.425759, 1.532567, 14.220634], [3.922929, 5.356348, 13.95877], [6.136444, 3.789039, 13.941497], [4.691792, -0.374138, 12.064952], [6.887575, -2.081282, 12.045262], [3.555654, 7.344127, 12.059217], [5.813281, 5.699589, 11.990227], [2.608034, 1.203302, 12.079558], [3.863649, 5.407199, 10.092085], [6.081564, 3.716776, 10.103091], [2.791935, -0.669047, 10.102283], [7.744723, 5.967516, 10.114665], [4.434323, 1.50549, 10.091934], [5.810102, 5.674098, 8.190911], [8.042565, 3.997713, 8.139312], [4.713287, -0.382076, 8.103559], [6.902039, -2.097226, 8.133971], [3.563495, 7.340182, 8.130074], [7.694058, 5.983461, 6.225363], [4.431645, 1.532128, 5.977597], [3.922097, 5.345762, 6.224115], [6.135612, 3.783234, 6.230217], [2.718695, -0.738046, 6.218968]]}}], "run_times": ["r²SCAN equation of state in the DFT code (1 atoms): 6 s on 16 vCPUs (AMD EPYC).", "vibrations with the learned potential PET-OMat (108 atoms): 68 s on 16 vCPUs (Intel Xeon).", "search for sites, and vibrations, with the learned potential PET-OMat, 4 runs (88 to 108 atoms): 74 to 248 s each on 16 vCPUs (AMD EPYC, Intel Xeon).", "r²SCAN relaxation, 14 runs (88 to 108 atoms): 31 to 759 s each on 16 vCPUs (AMD EPYC, Intel Xeon).", "search for the boundary's structure with the learned potential PET-OMat, 3 runs (88 to 100 atoms): 54 to 67 s each on 16 vCPUs (AMD EPYC, Intel Xeon)."]}